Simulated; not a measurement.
{"series": "XPS shifts: added H atoms in amorphous In–Zn oxide (In:Zn = 1:3)", "what_changes": "the site", "about": "These values are gathered from the members' own records, and the series may have further members that aren't given here. A pair of members is compared in the methods that have both. The methods disagree on it if two put it in opposite orders, each by more than any stated margin, and it's otherwise too close to tell if one is within that margin. Signs are counted likewise. A percentage is null where the mean size is within the margin. Agreement between methods doesn't show that they're right.", "quantities": [{"quantity": "the change from the perfect film in the mean initial-state shift of the O within 4 Å of the defect at charge −1, in eV", "methods_and_checks": ["Plane-wave PAW DFT in VASP 6.6.1, with the potentials In_d, Ga_d_GW, Zn, O and H, at 450 eV, in a periodic amorphous cell of about 72 metal atoms, made self-consistent at the one k-point (¼, ¼, ¼). Each run begins with a rough one in PBEsol, which in a charged cell gives a BRMIX warning, as it starts from neutral atoms. Every run is a single point at a structure that r²SCAN relaxed in our DFT code, in a cell that a learned potential had quenched. A defect's structure is a minimum from a search about one site. It needn't be the lowest there, nor its charge the stable one. The cell has one defect for about 100 O, and a uniform background cancels any charge. Its O are matched to the perfect film's by the least movement, which also names any vacant site, and a distance from the defect is from the nearest of that site and its H. r²SCAN and LAK are meta-GGAs, and HSE06 is a screened hybrid. A shift is a core electron's binding energy, as XPS sees it, less its element's mean in the perfect cell. An initial-state shift has no hole, and is that of the depth of r²SCAN's 1s level, for the metals too. A shift with the hole comes from the cost in total energy of taking an electron from one atom's O 1s, In 3d, Ga 2p or Zn 2p shell and out of the cell, while the valence electrons relax, without spin, and the atoms and the other core electrons are held. That cost less the 1s level's depth is set against its mean over eight O, or two atoms of that metal, drawn at random from the perfect cell, and the difference is added to the initial-state shift. A defect's cell is aligned with the perfect one on the levels of the half of the atoms that lie furthest from the defect. The atoms described are any hydroxyl's O, the nearest metal to any H on metal and, where electrons are trapped, the nearby metal or pair of metals whose spheres gain most s electrons in r²SCAN. Beside an H, those must also match the metals that hold the electrons in our DFT code. If that leaves no O or no metal, the most changed one is added, which is that within 4 Å whose 1s level the defect moves most, up or down. In, Ga and Zn count as bonded to O within 2.65, 2.35 and 2.5 Å, and to H within 2.45, 2.2 and 2.25, and H to O within 1.3. An initial-state shift can have the wrong sign beside a defect: in our first 450 or so defects, r²SCAN's hole added 0.4 to 1.0 eV at a hydroxyl, and took 0.3 to 1.0 eV from a metal with trapped electrons, 0.2 ± 0.1 from a hydride's metal and 0.1 ± 0.2 from an O beside a vacancy. Beside a charged defect that was alone, with no free carriers, the shifts would be roughly 0.2 eV higher for each positive charge and lower for each negative one, which can be 100% of them, and that isn't added. The few drawn atoms leave the zero of the shifts with a hole unsure by about 0.04 eV, or 8% of a shift of 0.5 eV. In five defects' cells, a cutoff of 600 eV or four k-points moved r²SCAN's shifts by at most 0.01 eV, or 2% of their mean size. Between gases, such shifts were within about 5% of those of PySCF with all electrons, though each metal had only two or three gases. No larger cell was tried, and no second code has repeated a film. Against hydroxyls' measured O 1s shifts in eight crystalline hydroxides and oxyhydroxides, r²SCAN's were 14% (0.16 eV) off on average, mostly too small, which passes our bar of 25%. LAK's and HSE06's were 12% off. In amorphous InGaZnO₄, ZnGa₂O₄ and ZnAl₂O₄, seven separations of O 1s from a metal's line, less the same in that metal's own oxide, were 92% (0.23 eV) off in r²SCAN, which misses that bar, though the sources themselves scatter by 0.1 to 0.3 eV. The shifts of metal–metal bonds in GaSe and InSe had the right sign and were 33% too small, but are too few for a test. No shift at a vacancy or a hydride was checked."], "members": [{"member": "cell 1, site 129", "note": "Its form is of a sort that usually isn't the lowest at this charge.", "r²SCAN": -0.04}, {"member": "cell 1, site 89", "note": "Its form is of a sort that usually isn't the lowest at this charge.", "r²SCAN": -0.2}, {"member": "cell 1, site 91", "note": "Its form is of a sort that usually isn't the lowest at this charge.", "r²SCAN": -0.19}, {"member": "cell 1, site 94", "note": "Its form leaves a lasting rearrangement of the film. Its form is of a sort that usually isn't the lowest at this charge.", "r²SCAN": 0.08}, {"member": "cell 2, site 113", "note": "Its form is of a sort that usually isn't the lowest at this charge.", "r²SCAN": -0.14}, {"member": "cell 2, site 122", "note": "Its form leaves a lasting rearrangement of the film. Its form is of a sort that usually isn't the lowest at this charge.", "r²SCAN": -0.06}, {"member": "cell 2, site 130", "note": "Its form leaves a lasting rearrangement of the film. Its form is of a sort that usually isn't the lowest at this charge.", "r²SCAN": -0.04}, {"member": "cell 2, site 141", "note": "Its form leaves a lasting rearrangement of the film. Its form is of a sort that usually isn't the lowest at this charge.", "r²SCAN": 0.03}, {"member": "cell 3, site 102", "note": "Its form is of a sort that usually isn't the lowest at this charge.", "r²SCAN": 0.01}, {"member": "cell 3, site 128", "note": "Its form is of a sort that usually isn't the lowest at this charge.", "r²SCAN": -0.17}, {"member": "cell 3, site 134", "note": "Its form is of a sort that usually isn't the lowest at this charge.", "r²SCAN": -0.2}, {"member": "cell 3, site 77", "note": "Its form leaves a lasting rearrangement of the film. Its form is of a sort that usually isn't the lowest at this charge.", "r²SCAN": -0.03}, {"member": "cell 4, site 100", "note": "Its form is of a sort that usually isn't the lowest at this charge.", "r²SCAN": -0.13}, {"member": "cell 4, site 120", "note": "Its form is of a sort that usually isn't the lowest at this charge.", "r²SCAN": -0.12}, {"member": "cell 4, site 144", "note": "Its form is of a sort that usually isn't the lowest at this charge.", "r²SCAN": -0.09}, {"member": "cell 4, site 77", "note": "Its form leaves a lasting rearrangement of the film. Its form is of a sort that usually isn't the lowest at this charge.", "r²SCAN": -0.08}, {"member": "cell 5, site 112", "note": "Its form is of a sort that usually isn't the lowest at this charge.", "r²SCAN": -0.1}, {"member": "cell 5, site 138", "note": "Its form is shallow in r²SCAN, and may ionise in a larger cell. Its form is of a sort that usually isn't the lowest at this charge.", "r²SCAN": -0.14}, {"member": "cell 5, site 72", "note": "Its form leaves a lasting rearrangement of the film. Its form is of a sort that usually isn't the lowest at this charge.", "r²SCAN": -0.06}, {"member": "cell 5, site 93", "note": "Its form is of a sort that usually isn't the lowest at this charge.", "r²SCAN": -0.12}, {"member": "cell 6, site 104", "note": "Its form is of a sort that usually isn't the lowest at this charge.", "r²SCAN": -0.2}, {"member": "cell 6, site 133", "note": "Its form is of a sort that usually isn't the lowest at this charge.", "r²SCAN": -0.14}, {"member": "cell 6, site 146", "note": "Its form leaves a lasting rearrangement of the film. Its form is of a sort that usually isn't the lowest at this charge.", "r²SCAN": -0.06}, {"member": "cell 6, site 74", "note": "Its form leaves a lasting rearrangement of the film. Its form is of a sort that usually isn't the lowest at this charge.", "r²SCAN": -0.07}, {"member": "cell 7, site 129", "note": "Its form is of a sort that usually isn't the lowest at this charge.", "r²SCAN": -0.13}, {"member": "cell 7, site 131", "note": "Its form is of a sort that usually isn't the lowest at this charge.", "r²SCAN": -0.12}, {"member": "cell 7, site 83", "note": "Its form is of a sort that usually isn't the lowest at this charge. Its form relaxes to another structure in HSE06.", "r²SCAN": -0.2}, {"member": "cell 7, site 93", "note": "Its form is of a sort that usually isn't the lowest at this charge.", "r²SCAN": 0.0}]}, {"quantity": "the change from the perfect film in the number of the cell's O with an initial-state shift of over +0.8 eV at charge −1", "methods_and_checks": ["Plane-wave PAW DFT in VASP 6.6.1, with the potentials In_d, Ga_d_GW, Zn, O and H, at 450 eV, in a periodic amorphous cell of about 72 metal atoms, made self-consistent at the one k-point (¼, ¼, ¼). Each run begins with a rough one in PBEsol, which in a charged cell gives a BRMIX warning, as it starts from neutral atoms. Every run is a single point at a structure that r²SCAN relaxed in our DFT code, in a cell that a learned potential had quenched. A defect's structure is a minimum from a search about one site. It needn't be the lowest there, nor its charge the stable one. The cell has one defect for about 100 O, and a uniform background cancels any charge. Its O are matched to the perfect film's by the least movement, which also names any vacant site, and a distance from the defect is from the nearest of that site and its H. r²SCAN and LAK are meta-GGAs, and HSE06 is a screened hybrid. A shift is a core electron's binding energy, as XPS sees it, less its element's mean in the perfect cell. An initial-state shift has no hole, and is that of the depth of r²SCAN's 1s level, for the metals too. A shift with the hole comes from the cost in total energy of taking an electron from one atom's O 1s, In 3d, Ga 2p or Zn 2p shell and out of the cell, while the valence electrons relax, without spin, and the atoms and the other core electrons are held. That cost less the 1s level's depth is set against its mean over eight O, or two atoms of that metal, drawn at random from the perfect cell, and the difference is added to the initial-state shift. A defect's cell is aligned with the perfect one on the levels of the half of the atoms that lie furthest from the defect. The atoms described are any hydroxyl's O, the nearest metal to any H on metal and, where electrons are trapped, the nearby metal or pair of metals whose spheres gain most s electrons in r²SCAN. Beside an H, those must also match the metals that hold the electrons in our DFT code. If that leaves no O or no metal, the most changed one is added, which is that within 4 Å whose 1s level the defect moves most, up or down. In, Ga and Zn count as bonded to O within 2.65, 2.35 and 2.5 Å, and to H within 2.45, 2.2 and 2.25, and H to O within 1.3. An initial-state shift can have the wrong sign beside a defect: in our first 450 or so defects, r²SCAN's hole added 0.4 to 1.0 eV at a hydroxyl, and took 0.3 to 1.0 eV from a metal with trapped electrons, 0.2 ± 0.1 from a hydride's metal and 0.1 ± 0.2 from an O beside a vacancy. Beside a charged defect that was alone, with no free carriers, the shifts would be roughly 0.2 eV higher for each positive charge and lower for each negative one, which can be 100% of them, and that isn't added. The few drawn atoms leave the zero of the shifts with a hole unsure by about 0.04 eV, or 8% of a shift of 0.5 eV. In five defects' cells, a cutoff of 600 eV or four k-points moved r²SCAN's shifts by at most 0.01 eV, or 2% of their mean size. Between gases, such shifts were within about 5% of those of PySCF with all electrons, though each metal had only two or three gases. No larger cell was tried, and no second code has repeated a film. Against hydroxyls' measured O 1s shifts in eight crystalline hydroxides and oxyhydroxides, r²SCAN's were 14% (0.16 eV) off on average, mostly too small, which passes our bar of 25%. LAK's and HSE06's were 12% off. In amorphous InGaZnO₄, ZnGa₂O₄ and ZnAl₂O₄, seven separations of O 1s from a metal's line, less the same in that metal's own oxide, were 92% (0.23 eV) off in r²SCAN, which misses that bar, though the sources themselves scatter by 0.1 to 0.3 eV. The shifts of metal–metal bonds in GaSe and InSe had the right sign and were 33% too small, but are too few for a test. No shift at a vacancy or a hydride was checked."], "members": [{"member": "cell 1, site 129", "note": "Its form is of a sort that usually isn't the lowest at this charge.", "r²SCAN": 0.0}, {"member": "cell 1, site 89", "note": "Its form is of a sort that usually isn't the lowest at this charge.", "r²SCAN": 0.0}, {"member": "cell 1, site 91", "note": "Its form is of a sort that usually isn't the lowest at this charge.", "r²SCAN": 0.0}, {"member": "cell 1, site 94", "note": "Its form leaves a lasting rearrangement of the film. Its form is of a sort that usually isn't the lowest at this charge.", "r²SCAN": 0.0}, {"member": "cell 2, site 113", "note": "Its form is of a sort that usually isn't the lowest at this charge.", "r²SCAN": 0.0}, {"member": "cell 2, site 122", "note": "Its form leaves a lasting rearrangement of the film. Its form is of a sort that usually isn't the lowest at this charge.", "r²SCAN": 0.0}, {"member": "cell 2, site 130", "note": "Its form leaves a lasting rearrangement of the film. Its form is of a sort that usually isn't the lowest at this charge.", "r²SCAN": 0.0}, {"member": "cell 2, site 141", "note": "Its form leaves a lasting rearrangement of the film. Its form is of a sort that usually isn't the lowest at this charge.", "r²SCAN": 0.0}, {"member": "cell 3, site 102", "note": "Its form is of a sort that usually isn't the lowest at this charge.", "r²SCAN": 0.0}, {"member": "cell 3, site 128", "note": "Its form is of a sort that usually isn't the lowest at this charge.", "r²SCAN": 0.0}, {"member": "cell 3, site 134", "note": "Its form is of a sort that usually isn't the lowest at this charge.", "r²SCAN": 0.0}, {"member": "cell 3, site 77", "note": "Its form leaves a lasting rearrangement of the film. Its form is of a sort that usually isn't the lowest at this charge.", "r²SCAN": 0.0}, {"member": "cell 4, site 100", "note": "Its form is of a sort that usually isn't the lowest at this charge.", "r²SCAN": 0.0}, {"member": "cell 4, site 120", "note": "Its form is of a sort that usually isn't the lowest at this charge.", "r²SCAN": 0.0}, {"member": "cell 4, site 144", "note": "Its form is of a sort that usually isn't the lowest at this charge.", "r²SCAN": 0.0}, {"member": "cell 4, site 77", "note": "Its form leaves a lasting rearrangement of the film. Its form is of a sort that usually isn't the lowest at this charge.", "r²SCAN": 0.0}, {"member": "cell 5, site 112", "note": "Its form is of a sort that usually isn't the lowest at this charge.", "r²SCAN": 0.0}, {"member": "cell 5, site 138", "note": "Its form is shallow in r²SCAN, and may ionise in a larger cell. Its form is of a sort that usually isn't the lowest at this charge.", "r²SCAN": 0.0}, {"member": "cell 5, site 72", "note": "Its form leaves a lasting rearrangement of the film. Its form is of a sort that usually isn't the lowest at this charge.", "r²SCAN": -1.0}, {"member": "cell 5, site 93", "note": "Its form is of a sort that usually isn't the lowest at this charge.", "r²SCAN": 0.0}, {"member": "cell 6, site 104", "note": "Its form is of a sort that usually isn't the lowest at this charge.", "r²SCAN": -1.0}, {"member": "cell 6, site 133", "note": "Its form is of a sort that usually isn't the lowest at this charge.", "r²SCAN": 0.0}, {"member": "cell 6, site 146", "note": "Its form leaves a lasting rearrangement of the film. Its form is of a sort that usually isn't the lowest at this charge.", "r²SCAN": -1.0}, {"member": "cell 6, site 74", "note": "Its form leaves a lasting rearrangement of the film. Its form is of a sort that usually isn't the lowest at this charge.", "r²SCAN": -1.0}, {"member": "cell 7, site 129", "note": "Its form is of a sort that usually isn't the lowest at this charge.", "r²SCAN": 0.0}, {"member": "cell 7, site 131", "note": "Its form is of a sort that usually isn't the lowest at this charge.", "r²SCAN": 0.0}, {"member": "cell 7, site 83", "note": "Its form is of a sort that usually isn't the lowest at this charge. Its form relaxes to another structure in HSE06.", "r²SCAN": 0.0}, {"member": "cell 7, site 93", "note": "Its form is of a sort that usually isn't the lowest at this charge.", "r²SCAN": 0.0}]}, {"quantity": "the change from the perfect film in the mean initial-state shift of the O other than a hydroxyl's within 4 Å of the defect at charge −1 (with two electrons trapped on metals), in eV", "methods_and_checks": ["Plane-wave PAW DFT in VASP 6.6.1, with the potentials In_d, Ga_d_GW, Zn, O and H, at 450 eV, in a periodic amorphous cell of about 72 metal atoms, made self-consistent at the one k-point (¼, ¼, ¼). Each run begins with a rough one in PBEsol, which in a charged cell gives a BRMIX warning, as it starts from neutral atoms. Every run is a single point at a structure that r²SCAN relaxed in our DFT code, in a cell that a learned potential had quenched. A defect's structure is a minimum from a search about one site. It needn't be the lowest there, nor its charge the stable one. The cell has one defect for about 100 O, and a uniform background cancels any charge. Its O are matched to the perfect film's by the least movement, which also names any vacant site, and a distance from the defect is from the nearest of that site and its H. r²SCAN and LAK are meta-GGAs, and HSE06 is a screened hybrid. A shift is a core electron's binding energy, as XPS sees it, less its element's mean in the perfect cell. An initial-state shift has no hole, and is that of the depth of r²SCAN's 1s level, for the metals too. A shift with the hole comes from the cost in total energy of taking an electron from one atom's O 1s, In 3d, Ga 2p or Zn 2p shell and out of the cell, while the valence electrons relax, without spin, and the atoms and the other core electrons are held. That cost less the 1s level's depth is set against its mean over eight O, or two atoms of that metal, drawn at random from the perfect cell, and the difference is added to the initial-state shift. A defect's cell is aligned with the perfect one on the levels of the half of the atoms that lie furthest from the defect. The atoms described are any hydroxyl's O, the nearest metal to any H on metal and, where electrons are trapped, the nearby metal or pair of metals whose spheres gain most s electrons in r²SCAN. Beside an H, those must also match the metals that hold the electrons in our DFT code. If that leaves no O or no metal, the most changed one is added, which is that within 4 Å whose 1s level the defect moves most, up or down. In, Ga and Zn count as bonded to O within 2.65, 2.35 and 2.5 Å, and to H within 2.45, 2.2 and 2.25, and H to O within 1.3. An initial-state shift can have the wrong sign beside a defect: in our first 450 or so defects, r²SCAN's hole added 0.4 to 1.0 eV at a hydroxyl, and took 0.3 to 1.0 eV from a metal with trapped electrons, 0.2 ± 0.1 from a hydride's metal and 0.1 ± 0.2 from an O beside a vacancy. Beside a charged defect that was alone, with no free carriers, the shifts would be roughly 0.2 eV higher for each positive charge and lower for each negative one, which can be 100% of them, and that isn't added. The few drawn atoms leave the zero of the shifts with a hole unsure by about 0.04 eV, or 8% of a shift of 0.5 eV. In five defects' cells, a cutoff of 600 eV or four k-points moved r²SCAN's shifts by at most 0.01 eV, or 2% of their mean size. Between gases, such shifts were within about 5% of those of PySCF with all electrons, though each metal had only two or three gases. No larger cell was tried, and no second code has repeated a film. Against hydroxyls' measured O 1s shifts in eight crystalline hydroxides and oxyhydroxides, r²SCAN's were 14% (0.16 eV) off on average, mostly too small, which passes our bar of 25%. LAK's and HSE06's were 12% off. In amorphous InGaZnO₄, ZnGa₂O₄ and ZnAl₂O₄, seven separations of O 1s from a metal's line, less the same in that metal's own oxide, were 92% (0.23 eV) off in r²SCAN, which misses that bar, though the sources themselves scatter by 0.1 to 0.3 eV. The shifts of metal–metal bonds in GaSe and InSe had the right sign and were 33% too small, but are too few for a test. No shift at a vacancy or a hydride was checked."], "members": [{"member": "cell 1, site 129", "note": "Its form is shallow in r²SCAN, and may ionise in a larger cell. Its form leaves a lasting rearrangement of the film. Its form is of a sort that in HSE06 is almost never as stable as charge +1, except in Ga-rich films with no In.", "r²SCAN": 0.0}, {"member": "cell 1, site 89", "note": "Its form is shallow in r²SCAN, and may ionise in a larger cell. Its form is of a sort that in HSE06 is almost never as stable as charge +1, except in Ga-rich films with no In."}, {"member": "cell 1, site 91", "note": "Its form is shallow in r²SCAN, and may ionise in a larger cell. Its form leaves a lasting rearrangement of the film. Its form lies over another that a wider search found at its site. Its form is of a sort that in HSE06 is almost never as stable as charge +1, except in Ga-rich films with no In.", "r²SCAN": -0.14}, {"member": "cell 1, site 91, from a search of the whole cell", "note": "Its form is shallow in r²SCAN, and may ionise in a larger cell. Its form leaves a lasting rearrangement of the film. Its form is of a sort that in HSE06 is almost never as stable as charge +1, except in Ga-rich films with no In.", "r²SCAN": -0.02}, {"member": "cell 1, site 94", "note": "Its form leaves a lasting rearrangement of the film. Its form is of a sort that in HSE06 is almost never as stable as charge +1, except in Ga-rich films with no In.", "r²SCAN": -0.07}, {"member": "cell 2, site 113", "note": "Its form is shallow in r²SCAN, and may ionise in a larger cell. Its form is of a sort that in HSE06 is almost never as stable as charge +1, except in Ga-rich films with no In.", "r²SCAN": -0.18}, {"member": "cell 2, site 122", "note": "Its form is shallow in r²SCAN, and may ionise in a larger cell. Its form leaves a lasting rearrangement of the film. Its form is of a sort that in HSE06 is almost never as stable as charge +1, except in Ga-rich films with no In.", "r²SCAN": 0.08}, {"member": "cell 2, site 130", "note": "Its form is shallow in r²SCAN, and may ionise in a larger cell. Its form leaves a lasting rearrangement of the film. Its form is of a sort that in HSE06 is almost never as stable as charge +1, except in Ga-rich films with no In.", "r²SCAN": -0.02}, {"member": "cell 2, site 141", "note": "Its form is shallow in r²SCAN, and may ionise in a larger cell. Its form is of a sort that in HSE06 is almost never as stable as charge +1, except in Ga-rich films with no In.", "r²SCAN": 0.16}, {"member": "cell 3, site 102", "note": "Its form is shallow in r²SCAN, and may ionise in a larger cell. Its form is of a sort that in HSE06 is almost never as stable as charge +1, except in Ga-rich films with no In.", "r²SCAN": -0.07}, {"member": "cell 3, site 128", "note": "Its form is shallow in r²SCAN, and may ionise in a larger cell. Its form leaves a lasting rearrangement of the film. Its form is of a sort that in HSE06 is almost never as stable as charge +1, except in Ga-rich films with no In.", "r²SCAN": -0.22}, {"member": "cell 3, site 134", "note": "Its form is shallow in r²SCAN, and may ionise in a larger cell. Its form is of a sort that in HSE06 is almost never as stable as charge +1, except in Ga-rich films with no In.", "r²SCAN": -0.1}, {"member": "cell 3, site 77", "note": "Its form is shallow in r²SCAN, and may ionise in a larger cell. Its form is of a sort that in HSE06 is almost never as stable as charge +1, except in Ga-rich films with no In.", "r²SCAN": -0.07}, {"member": "cell 4, site 100", "note": "Its form is shallow in r²SCAN, and may ionise in a larger cell. Its form is of a sort that in HSE06 is almost never as stable as charge +1, except in Ga-rich films with no In.", "r²SCAN": -0.07}, {"member": "cell 4, site 120", "note": "Its form is shallow in r²SCAN, and may ionise in a larger cell. Its form is of a sort that in HSE06 is almost never as stable as charge +1, except in Ga-rich films with no In.", "r²SCAN": -0.12}, {"member": "cell 4, site 144", "note": "Its form is shallow in r²SCAN, and may ionise in a larger cell. Its form lies over another that a wider search found at its site. Its form is of a sort that in HSE06 is almost never as stable as charge +1, except in Ga-rich films with no In.", "r²SCAN": -0.02}, {"member": "cell 4, site 77", "note": "Its form is shallow in r²SCAN, and may ionise in a larger cell. Its form leaves a lasting rearrangement of the film. Its form is of a sort that in HSE06 is almost never as stable as charge +1, except in Ga-rich films with no In.", "r²SCAN": 0.06}, {"member": "cell 5, site 112", "note": "Its form is shallow in r²SCAN, and may ionise in a larger cell. Its form is of a sort that in HSE06 is almost never as stable as charge +1, except in Ga-rich films with no In."}, {"member": "cell 5, site 138", "note": "Its form is shallow in r²SCAN, and may ionise in a larger cell. Its form is of a sort that in HSE06 is almost never as stable as charge +1, except in Ga-rich films with no In.", "r²SCAN": -0.01}, {"member": "cell 5, site 72", "note": "Its form is shallow in r²SCAN, and may ionise in a larger cell. Its form leaves a lasting rearrangement of the film. Its form is of a sort that in HSE06 is almost never as stable as charge +1, except in Ga-rich films with no In.", "r²SCAN": -0.06}, {"member": "cell 5, site 93", "note": "Its form is shallow in r²SCAN, and may ionise in a larger cell. Its form leaves a lasting rearrangement of the film. Its form lies over another that a wider search found at its site. Its form is of a sort that in HSE06 is almost never as stable as charge +1, except in Ga-rich films with no In.", "r²SCAN": -0.1}, {"member": "cell 6, site 104", "note": "Its form is shallow in r²SCAN, and may ionise in a larger cell. Its form leaves a lasting rearrangement of the film. Its form is of a sort that in HSE06 is almost never as stable as charge +1, except in Ga-rich films with no In.", "r²SCAN": -0.17}, {"member": "cell 6, site 133", "note": "Its form is shallow in r²SCAN, and may ionise in a larger cell. Its form leaves a lasting rearrangement of the film. Its form is of a sort that in HSE06 is almost never as stable as charge +1, except in Ga-rich films with no In.", "r²SCAN": -0.04}, {"member": "cell 6, site 146", "note": "Its form is shallow in r²SCAN, and may ionise in a larger cell. Its form leaves a lasting rearrangement of the film. Its form is of a sort that in HSE06 is almost never as stable as charge +1, except in Ga-rich films with no In.", "r²SCAN": -0.09}, {"member": "cell 6, site 74", "note": "Its form is shallow in r²SCAN, and may ionise in a larger cell. Its form leaves a lasting rearrangement of the film. Its form is of a sort that in HSE06 is almost never as stable as charge +1, except in Ga-rich films with no In.", "r²SCAN": -0.12}, {"member": "cell 7, site 129", "note": "Its form is shallow in r²SCAN, and may ionise in a larger cell. Its form is of a sort that in HSE06 is almost never as stable as charge +1, except in Ga-rich films with no In.", "r²SCAN": -0.2}, {"member": "cell 7, site 131", "note": "Its form is shallow in r²SCAN, and may ionise in a larger cell. Its form is of a sort that in HSE06 is almost never as stable as charge +1, except in Ga-rich films with no In.", "r²SCAN": 0.08}, {"member": "cell 7, site 83", "note": "Its form is shallow in r²SCAN, and may ionise in a larger cell. Its form leaves a lasting rearrangement of the film. Its form is of a sort that in HSE06 is almost never as stable as charge +1, except in Ga-rich films with no In.", "r²SCAN": -0.08}, {"member": "cell 7, site 93", "note": "Its form is shallow in r²SCAN, and may ionise in a larger cell. Its form lies over another that a wider search found at its site. Its form is of a sort that in HSE06 is almost never as stable as charge +1, except in Ga-rich films with no In.", "r²SCAN": -0.03}]}, {"quantity": "the change from the perfect film in the number of the cell's O other than a hydroxyl's with an initial-state shift of over +0.8 eV at charge −1 (with two electrons trapped on metals)", "methods_and_checks": ["Plane-wave PAW DFT in VASP 6.6.1, with the potentials In_d, Ga_d_GW, Zn, O and H, at 450 eV, in a periodic amorphous cell of about 72 metal atoms, made self-consistent at the one k-point (¼, ¼, ¼). Each run begins with a rough one in PBEsol, which in a charged cell gives a BRMIX warning, as it starts from neutral atoms. Every run is a single point at a structure that r²SCAN relaxed in our DFT code, in a cell that a learned potential had quenched. A defect's structure is a minimum from a search about one site. It needn't be the lowest there, nor its charge the stable one. The cell has one defect for about 100 O, and a uniform background cancels any charge. Its O are matched to the perfect film's by the least movement, which also names any vacant site, and a distance from the defect is from the nearest of that site and its H. r²SCAN and LAK are meta-GGAs, and HSE06 is a screened hybrid. A shift is a core electron's binding energy, as XPS sees it, less its element's mean in the perfect cell. An initial-state shift has no hole, and is that of the depth of r²SCAN's 1s level, for the metals too. A shift with the hole comes from the cost in total energy of taking an electron from one atom's O 1s, In 3d, Ga 2p or Zn 2p shell and out of the cell, while the valence electrons relax, without spin, and the atoms and the other core electrons are held. That cost less the 1s level's depth is set against its mean over eight O, or two atoms of that metal, drawn at random from the perfect cell, and the difference is added to the initial-state shift. A defect's cell is aligned with the perfect one on the levels of the half of the atoms that lie furthest from the defect. The atoms described are any hydroxyl's O, the nearest metal to any H on metal and, where electrons are trapped, the nearby metal or pair of metals whose spheres gain most s electrons in r²SCAN. Beside an H, those must also match the metals that hold the electrons in our DFT code. If that leaves no O or no metal, the most changed one is added, which is that within 4 Å whose 1s level the defect moves most, up or down. In, Ga and Zn count as bonded to O within 2.65, 2.35 and 2.5 Å, and to H within 2.45, 2.2 and 2.25, and H to O within 1.3. An initial-state shift can have the wrong sign beside a defect: in our first 450 or so defects, r²SCAN's hole added 0.4 to 1.0 eV at a hydroxyl, and took 0.3 to 1.0 eV from a metal with trapped electrons, 0.2 ± 0.1 from a hydride's metal and 0.1 ± 0.2 from an O beside a vacancy. Beside a charged defect that was alone, with no free carriers, the shifts would be roughly 0.2 eV higher for each positive charge and lower for each negative one, which can be 100% of them, and that isn't added. The few drawn atoms leave the zero of the shifts with a hole unsure by about 0.04 eV, or 8% of a shift of 0.5 eV. In five defects' cells, a cutoff of 600 eV or four k-points moved r²SCAN's shifts by at most 0.01 eV, or 2% of their mean size. Between gases, such shifts were within about 5% of those of PySCF with all electrons, though each metal had only two or three gases. No larger cell was tried, and no second code has repeated a film. Against hydroxyls' measured O 1s shifts in eight crystalline hydroxides and oxyhydroxides, r²SCAN's were 14% (0.16 eV) off on average, mostly too small, which passes our bar of 25%. LAK's and HSE06's were 12% off. In amorphous InGaZnO₄, ZnGa₂O₄ and ZnAl₂O₄, seven separations of O 1s from a metal's line, less the same in that metal's own oxide, were 92% (0.23 eV) off in r²SCAN, which misses that bar, though the sources themselves scatter by 0.1 to 0.3 eV. The shifts of metal–metal bonds in GaSe and InSe had the right sign and were 33% too small, but are too few for a test. No shift at a vacancy or a hydride was checked."], "members": [{"member": "cell 1, site 129", "note": "Its form is shallow in r²SCAN, and may ionise in a larger cell. Its form leaves a lasting rearrangement of the film. Its form is of a sort that in HSE06 is almost never as stable as charge +1, except in Ga-rich films with no In.", "r²SCAN": 0.0}, {"member": "cell 1, site 89", "note": "Its form is shallow in r²SCAN, and may ionise in a larger cell. Its form is of a sort that in HSE06 is almost never as stable as charge +1, except in Ga-rich films with no In.", "r²SCAN": 0.0}, {"member": "cell 1, site 91", "note": "Its form is shallow in r²SCAN, and may ionise in a larger cell. Its form leaves a lasting rearrangement of the film. Its form lies over another that a wider search found at its site. Its form is of a sort that in HSE06 is almost never as stable as charge +1, except in Ga-rich films with no In.", "r²SCAN": 0.0}, {"member": "cell 1, site 91, from a search of the whole cell", "note": "Its form is shallow in r²SCAN, and may ionise in a larger cell. Its form leaves a lasting rearrangement of the film. Its form is of a sort that in HSE06 is almost never as stable as charge +1, except in Ga-rich films with no In.", "r²SCAN": 0.0}, {"member": "cell 1, site 94", "note": "Its form leaves a lasting rearrangement of the film. Its form is of a sort that in HSE06 is almost never as stable as charge +1, except in Ga-rich films with no In.", "r²SCAN": 0.0}, {"member": "cell 2, site 113", "note": "Its form is shallow in r²SCAN, and may ionise in a larger cell. Its form is of a sort that in HSE06 is almost never as stable as charge +1, except in Ga-rich films with no In.", "r²SCAN": 0.0}, {"member": "cell 2, site 122", "note": "Its form is shallow in r²SCAN, and may ionise in a larger cell. Its form leaves a lasting rearrangement of the film. Its form is of a sort that in HSE06 is almost never as stable as charge +1, except in Ga-rich films with no In.", "r²SCAN": 0.0}, {"member": "cell 2, site 130", "note": "Its form is shallow in r²SCAN, and may ionise in a larger cell. Its form leaves a lasting rearrangement of the film. Its form is of a sort that in HSE06 is almost never as stable as charge +1, except in Ga-rich films with no In.", "r²SCAN": 0.0}, {"member": "cell 2, site 141", "note": "Its form is shallow in r²SCAN, and may ionise in a larger cell. Its form is of a sort that in HSE06 is almost never as stable as charge +1, except in Ga-rich films with no In.", "r²SCAN": 0.0}, {"member": "cell 3, site 102", "note": "Its form is shallow in r²SCAN, and may ionise in a larger cell. Its form is of a sort that in HSE06 is almost never as stable as charge +1, except in Ga-rich films with no In.", "r²SCAN": 0.0}, {"member": "cell 3, site 128", "note": "Its form is shallow in r²SCAN, and may ionise in a larger cell. Its form leaves a lasting rearrangement of the film. Its form is of a sort that in HSE06 is almost never as stable as charge +1, except in Ga-rich films with no In.", "r²SCAN": 0.0}, {"member": "cell 3, site 134", "note": "Its form is shallow in r²SCAN, and may ionise in a larger cell. Its form is of a sort that in HSE06 is almost never as stable as charge +1, except in Ga-rich films with no In.", "r²SCAN": 0.0}, {"member": "cell 3, site 77", "note": "Its form is shallow in r²SCAN, and may ionise in a larger cell. Its form is of a sort that in HSE06 is almost never as stable as charge +1, except in Ga-rich films with no In.", "r²SCAN": 0.0}, {"member": "cell 4, site 100", "note": "Its form is shallow in r²SCAN, and may ionise in a larger cell. Its form is of a sort that in HSE06 is almost never as stable as charge +1, except in Ga-rich films with no In.", "r²SCAN": 0.0}, {"member": "cell 4, site 120", "note": "Its form is shallow in r²SCAN, and may ionise in a larger cell. Its form is of a sort that in HSE06 is almost never as stable as charge +1, except in Ga-rich films with no In.", "r²SCAN": 0.0}, {"member": "cell 4, site 144", "note": "Its form is shallow in r²SCAN, and may ionise in a larger cell. Its form lies over another that a wider search found at its site. Its form is of a sort that in HSE06 is almost never as stable as charge +1, except in Ga-rich films with no In.", "r²SCAN": 0.0}, {"member": "cell 4, site 77", "note": "Its form is shallow in r²SCAN, and may ionise in a larger cell. Its form leaves a lasting rearrangement of the film. Its form is of a sort that in HSE06 is almost never as stable as charge +1, except in Ga-rich films with no In.", "r²SCAN": 0.0}, {"member": "cell 5, site 112", "note": "Its form is shallow in r²SCAN, and may ionise in a larger cell. Its form is of a sort that in HSE06 is almost never as stable as charge +1, except in Ga-rich films with no In.", "r²SCAN": -1.0}, {"member": "cell 5, site 138", "note": "Its form is shallow in r²SCAN, and may ionise in a larger cell. Its form is of a sort that in HSE06 is almost never as stable as charge +1, except in Ga-rich films with no In.", "r²SCAN": 0.0}, {"member": "cell 5, site 72", "note": "Its form is shallow in r²SCAN, and may ionise in a larger cell. Its form leaves a lasting rearrangement of the film. Its form is of a sort that in HSE06 is almost never as stable as charge +1, except in Ga-rich films with no In.", "r²SCAN": 0.0}, {"member": "cell 5, site 93", "note": "Its form is shallow in r²SCAN, and may ionise in a larger cell. Its form leaves a lasting rearrangement of the film. Its form lies over another that a wider search found at its site. Its form is of a sort that in HSE06 is almost never as stable as charge +1, except in Ga-rich films with no In.", "r²SCAN": 0.0}, {"member": "cell 6, site 104", "note": "Its form is shallow in r²SCAN, and may ionise in a larger cell. Its form leaves a lasting rearrangement of the film. Its form is of a sort that in HSE06 is almost never as stable as charge +1, except in Ga-rich films with no In.", "r²SCAN": -1.0}, {"member": "cell 6, site 133", "note": "Its form is shallow in r²SCAN, and may ionise in a larger cell. Its form leaves a lasting rearrangement of the film. Its form is of a sort that in HSE06 is almost never as stable as charge +1, except in Ga-rich films with no In.", "r²SCAN": -1.0}, {"member": "cell 6, site 146", "note": "Its form is shallow in r²SCAN, and may ionise in a larger cell. Its form leaves a lasting rearrangement of the film. Its form is of a sort that in HSE06 is almost never as stable as charge +1, except in Ga-rich films with no In.", "r²SCAN": -1.0}, {"member": "cell 6, site 74", "note": "Its form is shallow in r²SCAN, and may ionise in a larger cell. Its form leaves a lasting rearrangement of the film. Its form is of a sort that in HSE06 is almost never as stable as charge +1, except in Ga-rich films with no In.", "r²SCAN": 0.0}, {"member": "cell 7, site 129", "note": "Its form is shallow in r²SCAN, and may ionise in a larger cell. Its form is of a sort that in HSE06 is almost never as stable as charge +1, except in Ga-rich films with no In.", "r²SCAN": 0.0}, {"member": "cell 7, site 131", "note": "Its form is shallow in r²SCAN, and may ionise in a larger cell. Its form is of a sort that in HSE06 is almost never as stable as charge +1, except in Ga-rich films with no In.", "r²SCAN": 0.0}, {"member": "cell 7, site 83", "note": "Its form is shallow in r²SCAN, and may ionise in a larger cell. Its form leaves a lasting rearrangement of the film. Its form is of a sort that in HSE06 is almost never as stable as charge +1, except in Ga-rich films with no In.", "r²SCAN": 0.0}, {"member": "cell 7, site 93", "note": "Its form is shallow in r²SCAN, and may ionise in a larger cell. Its form lies over another that a wider search found at its site. Its form is of a sort that in HSE06 is almost never as stable as charge +1, except in Ga-rich films with no In.", "r²SCAN": 0.0}]}, {"quantity": "the change from the perfect film in the mean initial-state shift of the O other than a hydroxyl's within 4 Å of the defect at charge +1, in eV", "methods_and_checks": ["Plane-wave PAW DFT in VASP 6.6.1, with the potentials In_d, Ga_d_GW, Zn, O and H, at 450 eV, in a periodic amorphous cell of about 72 metal atoms, made self-consistent at the one k-point (¼, ¼, ¼). Each run begins with a rough one in PBEsol, which in a charged cell gives a BRMIX warning, as it starts from neutral atoms. Every run is a single point at a structure that r²SCAN relaxed in our DFT code, in a cell that a learned potential had quenched. A defect's structure is a minimum from a search about one site. It needn't be the lowest there, nor its charge the stable one. The cell has one defect for about 100 O, and a uniform background cancels any charge. Its O are matched to the perfect film's by the least movement, which also names any vacant site, and a distance from the defect is from the nearest of that site and its H. r²SCAN and LAK are meta-GGAs, and HSE06 is a screened hybrid. A shift is a core electron's binding energy, as XPS sees it, less its element's mean in the perfect cell. An initial-state shift has no hole, and is that of the depth of r²SCAN's 1s level, for the metals too. A shift with the hole comes from the cost in total energy of taking an electron from one atom's O 1s, In 3d, Ga 2p or Zn 2p shell and out of the cell, while the valence electrons relax, without spin, and the atoms and the other core electrons are held. That cost less the 1s level's depth is set against its mean over eight O, or two atoms of that metal, drawn at random from the perfect cell, and the difference is added to the initial-state shift. A defect's cell is aligned with the perfect one on the levels of the half of the atoms that lie furthest from the defect. The atoms described are any hydroxyl's O, the nearest metal to any H on metal and, where electrons are trapped, the nearby metal or pair of metals whose spheres gain most s electrons in r²SCAN. Beside an H, those must also match the metals that hold the electrons in our DFT code. If that leaves no O or no metal, the most changed one is added, which is that within 4 Å whose 1s level the defect moves most, up or down. In, Ga and Zn count as bonded to O within 2.65, 2.35 and 2.5 Å, and to H within 2.45, 2.2 and 2.25, and H to O within 1.3. An initial-state shift can have the wrong sign beside a defect: in our first 450 or so defects, r²SCAN's hole added 0.4 to 1.0 eV at a hydroxyl, and took 0.3 to 1.0 eV from a metal with trapped electrons, 0.2 ± 0.1 from a hydride's metal and 0.1 ± 0.2 from an O beside a vacancy. Beside a charged defect that was alone, with no free carriers, the shifts would be roughly 0.2 eV higher for each positive charge and lower for each negative one, which can be 100% of them, and that isn't added. The few drawn atoms leave the zero of the shifts with a hole unsure by about 0.04 eV, or 8% of a shift of 0.5 eV. In five defects' cells, a cutoff of 600 eV or four k-points moved r²SCAN's shifts by at most 0.01 eV, or 2% of their mean size. Between gases, such shifts were within about 5% of those of PySCF with all electrons, though each metal had only two or three gases. No larger cell was tried, and no second code has repeated a film. Against hydroxyls' measured O 1s shifts in eight crystalline hydroxides and oxyhydroxides, r²SCAN's were 14% (0.16 eV) off on average, mostly too small, which passes our bar of 25%. LAK's and HSE06's were 12% off. In amorphous InGaZnO₄, ZnGa₂O₄ and ZnAl₂O₄, seven separations of O 1s from a metal's line, less the same in that metal's own oxide, were 92% (0.23 eV) off in r²SCAN, which misses that bar, though the sources themselves scatter by 0.1 to 0.3 eV. The shifts of metal–metal bonds in GaSe and InSe had the right sign and were 33% too small, but are too few for a test. No shift at a vacancy or a hydride was checked."], "members": [{"member": "cell 1, site 129", "r²SCAN": 0.07}, {"member": "cell 1, site 89", "r²SCAN": 0.08}, {"member": "cell 1, site 91", "r²SCAN": 0.12}, {"member": "cell 1, site 94", "note": "Its form leaves a lasting rearrangement of the film. Its form lies over another that a wider search found at its site."}, {"member": "cell 1, site 94, from a later search", "note": "Its form leaves a lasting rearrangement of the film.", "r²SCAN": 0.02}, {"member": "cell 2, site 113", "r²SCAN": 0.08}, {"member": "cell 2, site 122", "r²SCAN": 0.1}, {"member": "cell 2, site 130", "note": "Its form lies over another that a wider search found at its site.", "r²SCAN": 0.1}, {"member": "cell 2, site 141"}, {"member": "cell 3, site 102", "note": "Its form leaves a lasting rearrangement of the film.", "r²SCAN": 0.05}, {"member": "cell 3, site 128", "note": "Its form lies over another that a wider search found at its site.", "r²SCAN": 0.19}, {"member": "cell 3, site 128, from a later search", "note": "Its form leaves a lasting rearrangement of the film.", "r²SCAN": 0.09}, {"member": "cell 3, site 77", "note": "Its form leaves a lasting rearrangement of the film.", "r²SCAN": 0.08}, {"member": "cell 4, site 100", "r²SCAN": 0.08}, {"member": "cell 4, site 120", "note": "Its form leaves a lasting rearrangement of the film."}, {"member": "cell 4, site 144", "r²SCAN": 0.0}, {"member": "cell 4, site 77", "note": "Its form leaves a lasting rearrangement of the film. Its form lies over another that a wider search found at its site.", "r²SCAN": 0.0}, {"member": "cell 4, site 77, from a later search", "note": "Its form leaves a lasting rearrangement of the film.", "r²SCAN": -0.02}, {"member": "cell 5, site 112"}, {"member": "cell 5, site 138"}, {"member": "cell 5, site 72", "r²SCAN": 0.21}, {"member": "cell 5, site 93", "r²SCAN": 0.04}, {"member": "cell 6, site 104", "note": "Its form leaves a lasting rearrangement of the film. Its form lies over another that a wider search found at its site.", "r²SCAN": 0.08}, {"member": "cell 6, site 104, from a later search", "note": "Its form leaves a lasting rearrangement of the film.", "r²SCAN": 0.01}, {"member": "cell 6, site 133", "note": "Its form leaves a lasting rearrangement of the film.", "r²SCAN": 0.04}, {"member": "cell 6, site 146", "r²SCAN": 0.17}, {"member": "cell 6, site 74", "r²SCAN": 0.07}, {"member": "cell 7, site 129", "r²SCAN": 0.06}, {"member": "cell 7, site 131", "note": "Its form lies over another that a wider search found at its site.", "r²SCAN": 0.14}, {"member": "cell 7, site 83", "r²SCAN": 0.14}, {"member": "cell 7, site 93", "note": "Its form lies over another that a wider search found at its site.", "r²SCAN": 0.13}]}, {"quantity": "the change from the perfect film in the number of the cell's O other than a hydroxyl's with an initial-state shift of over +0.8 eV at charge +1", "methods_and_checks": ["Plane-wave PAW DFT in VASP 6.6.1, with the potentials In_d, Ga_d_GW, Zn, O and H, at 450 eV, in a periodic amorphous cell of about 72 metal atoms, made self-consistent at the one k-point (¼, ¼, ¼). Each run begins with a rough one in PBEsol, which in a charged cell gives a BRMIX warning, as it starts from neutral atoms. Every run is a single point at a structure that r²SCAN relaxed in our DFT code, in a cell that a learned potential had quenched. A defect's structure is a minimum from a search about one site. It needn't be the lowest there, nor its charge the stable one. The cell has one defect for about 100 O, and a uniform background cancels any charge. Its O are matched to the perfect film's by the least movement, which also names any vacant site, and a distance from the defect is from the nearest of that site and its H. r²SCAN and LAK are meta-GGAs, and HSE06 is a screened hybrid. A shift is a core electron's binding energy, as XPS sees it, less its element's mean in the perfect cell. An initial-state shift has no hole, and is that of the depth of r²SCAN's 1s level, for the metals too. A shift with the hole comes from the cost in total energy of taking an electron from one atom's O 1s, In 3d, Ga 2p or Zn 2p shell and out of the cell, while the valence electrons relax, without spin, and the atoms and the other core electrons are held. That cost less the 1s level's depth is set against its mean over eight O, or two atoms of that metal, drawn at random from the perfect cell, and the difference is added to the initial-state shift. A defect's cell is aligned with the perfect one on the levels of the half of the atoms that lie furthest from the defect. The atoms described are any hydroxyl's O, the nearest metal to any H on metal and, where electrons are trapped, the nearby metal or pair of metals whose spheres gain most s electrons in r²SCAN. Beside an H, those must also match the metals that hold the electrons in our DFT code. If that leaves no O or no metal, the most changed one is added, which is that within 4 Å whose 1s level the defect moves most, up or down. In, Ga and Zn count as bonded to O within 2.65, 2.35 and 2.5 Å, and to H within 2.45, 2.2 and 2.25, and H to O within 1.3. An initial-state shift can have the wrong sign beside a defect: in our first 450 or so defects, r²SCAN's hole added 0.4 to 1.0 eV at a hydroxyl, and took 0.3 to 1.0 eV from a metal with trapped electrons, 0.2 ± 0.1 from a hydride's metal and 0.1 ± 0.2 from an O beside a vacancy. Beside a charged defect that was alone, with no free carriers, the shifts would be roughly 0.2 eV higher for each positive charge and lower for each negative one, which can be 100% of them, and that isn't added. The few drawn atoms leave the zero of the shifts with a hole unsure by about 0.04 eV, or 8% of a shift of 0.5 eV. In five defects' cells, a cutoff of 600 eV or four k-points moved r²SCAN's shifts by at most 0.01 eV, or 2% of their mean size. Between gases, such shifts were within about 5% of those of PySCF with all electrons, though each metal had only two or three gases. No larger cell was tried, and no second code has repeated a film. Against hydroxyls' measured O 1s shifts in eight crystalline hydroxides and oxyhydroxides, r²SCAN's were 14% (0.16 eV) off on average, mostly too small, which passes our bar of 25%. LAK's and HSE06's were 12% off. In amorphous InGaZnO₄, ZnGa₂O₄ and ZnAl₂O₄, seven separations of O 1s from a metal's line, less the same in that metal's own oxide, were 92% (0.23 eV) off in r²SCAN, which misses that bar, though the sources themselves scatter by 0.1 to 0.3 eV. The shifts of metal–metal bonds in GaSe and InSe had the right sign and were 33% too small, but are too few for a test. No shift at a vacancy or a hydride was checked."], "members": [{"member": "cell 1, site 129", "r²SCAN": 0.0}, {"member": "cell 1, site 89", "r²SCAN": 0.0}, {"member": "cell 1, site 91", "r²SCAN": 0.0}, {"member": "cell 1, site 94", "note": "Its form leaves a lasting rearrangement of the film. Its form lies over another that a wider search found at its site.", "r²SCAN": 0.0}, {"member": "cell 1, site 94, from a later search", "note": "Its form leaves a lasting rearrangement of the film.", "r²SCAN": 0.0}, {"member": "cell 2, site 113", "r²SCAN": 0.0}, {"member": "cell 2, site 122", "r²SCAN": 0.0}, {"member": "cell 2, site 130", "note": "Its form lies over another that a wider search found at its site.", "r²SCAN": 0.0}, {"member": "cell 2, site 141", "r²SCAN": 0.0}, {"member": "cell 3, site 102", "note": "Its form leaves a lasting rearrangement of the film.", "r²SCAN": 0.0}, {"member": "cell 3, site 128", "note": "Its form lies over another that a wider search found at its site.", "r²SCAN": 0.0}, {"member": "cell 3, site 128, from a later search", "note": "Its form leaves a lasting rearrangement of the film.", "r²SCAN": 0.0}, {"member": "cell 3, site 77", "note": "Its form leaves a lasting rearrangement of the film.", "r²SCAN": 0.0}, {"member": "cell 4, site 100", "r²SCAN": 0.0}, {"member": "cell 4, site 120", "note": "Its form leaves a lasting rearrangement of the film.", "r²SCAN": 0.0}, {"member": "cell 4, site 144", "r²SCAN": 0.0}, {"member": "cell 4, site 77", "note": "Its form leaves a lasting rearrangement of the film. Its form lies over another that a wider search found at its site.", "r²SCAN": 0.0}, {"member": "cell 4, site 77, from a later search", "note": "Its form leaves a lasting rearrangement of the film.", "r²SCAN": 0.0}, {"member": "cell 5, site 112", "r²SCAN": 0.0}, {"member": "cell 5, site 138", "r²SCAN": 0.0}, {"member": "cell 5, site 72", "r²SCAN": 0.0}, {"member": "cell 5, site 93", "r²SCAN": -1.0}, {"member": "cell 6, site 104", "note": "Its form leaves a lasting rearrangement of the film. Its form lies over another that a wider search found at its site.", "r²SCAN": -1.0}, {"member": "cell 6, site 104, from a later search", "note": "Its form leaves a lasting rearrangement of the film.", "r²SCAN": -1.0}, {"member": "cell 6, site 133", "note": "Its form leaves a lasting rearrangement of the film.", "r²SCAN": -1.0}, {"member": "cell 6, site 146", "r²SCAN": 0.0}, {"member": "cell 6, site 74", "r²SCAN": 0.0}, {"member": "cell 7, site 129", "r²SCAN": 0.0}, {"member": "cell 7, site 131", "note": "Its form lies over another that a wider search found at its site.", "r²SCAN": 0.0}, {"member": "cell 7, site 83", "r²SCAN": 0.0}, {"member": "cell 7, site 93", "note": "Its form lies over another that a wider search found at its site.", "r²SCAN": 0.0}]}, {"quantity": "the O 1s shift of the most changed O within 4 Å at charge −1, with the hole, in eV", "methods_and_checks": ["Plane-wave PAW DFT in VASP 6.6.1, with the potentials In_d, Ga_d_GW, Zn, O and H, at 450 eV, in a periodic amorphous cell of about 72 metal atoms, made self-consistent at the one k-point (¼, ¼, ¼). Each run begins with a rough one in PBEsol, which in a charged cell gives a BRMIX warning, as it starts from neutral atoms. Every run is a single point at a structure that r²SCAN relaxed in our DFT code, in a cell that a learned potential had quenched. A defect's structure is a minimum from a search about one site. It needn't be the lowest there, nor its charge the stable one. The cell has one defect for about 100 O, and a uniform background cancels any charge. Its O are matched to the perfect film's by the least movement, which also names any vacant site, and a distance from the defect is from the nearest of that site and its H. r²SCAN and LAK are meta-GGAs, and HSE06 is a screened hybrid. A shift is a core electron's binding energy, as XPS sees it, less its element's mean in the perfect cell. An initial-state shift has no hole, and is that of the depth of r²SCAN's 1s level, for the metals too. A shift with the hole comes from the cost in total energy of taking an electron from one atom's O 1s, In 3d, Ga 2p or Zn 2p shell and out of the cell, while the valence electrons relax, without spin, and the atoms and the other core electrons are held. That cost less the 1s level's depth is set against its mean over eight O, or two atoms of that metal, drawn at random from the perfect cell, and the difference is added to the initial-state shift. A defect's cell is aligned with the perfect one on the levels of the half of the atoms that lie furthest from the defect. The atoms described are any hydroxyl's O, the nearest metal to any H on metal and, where electrons are trapped, the nearby metal or pair of metals whose spheres gain most s electrons in r²SCAN. Beside an H, those must also match the metals that hold the electrons in our DFT code. If that leaves no O or no metal, the most changed one is added, which is that within 4 Å whose 1s level the defect moves most, up or down. In, Ga and Zn count as bonded to O within 2.65, 2.35 and 2.5 Å, and to H within 2.45, 2.2 and 2.25, and H to O within 1.3. An initial-state shift can have the wrong sign beside a defect: in our first 450 or so defects, r²SCAN's hole added 0.4 to 1.0 eV at a hydroxyl, and took 0.3 to 1.0 eV from a metal with trapped electrons, 0.2 ± 0.1 from a hydride's metal and 0.1 ± 0.2 from an O beside a vacancy. Beside a charged defect that was alone, with no free carriers, the shifts would be roughly 0.2 eV higher for each positive charge and lower for each negative one, which can be 100% of them, and that isn't added. The few drawn atoms leave the zero of the shifts with a hole unsure by about 0.04 eV, or 8% of a shift of 0.5 eV. In five defects' cells, a cutoff of 600 eV or four k-points moved r²SCAN's shifts by at most 0.01 eV, or 2% of their mean size. Between gases, such shifts were within about 5% of those of PySCF with all electrons, though each metal had only two or three gases. No larger cell was tried, and no second code has repeated a film. Against hydroxyls' measured O 1s shifts in eight crystalline hydroxides and oxyhydroxides, r²SCAN's were 14% (0.16 eV) off on average, mostly too small, which passes our bar of 25%. LAK's and HSE06's were 12% off. In amorphous InGaZnO₄, ZnGa₂O₄ and ZnAl₂O₄, seven separations of O 1s from a metal's line, less the same in that metal's own oxide, were 92% (0.23 eV) off in r²SCAN, which misses that bar, though the sources themselves scatter by 0.1 to 0.3 eV. The shifts of metal–metal bonds in GaSe and InSe had the right sign and were 33% too small, but are too few for a test. No shift at a vacancy or a hydride was checked."], "members": [{"member": "cell 1, site 129, O 111 (In2Zn2)", "note": "Its form is of a sort that usually isn't the lowest at this charge.", "r²SCAN": -0.73, "LAK": -0.75, "HSE06": -0.75}, {"member": "cell 1, site 89, O 145 (InZn3)", "note": "Its form is of a sort that usually isn't the lowest at this charge.", "r²SCAN": -0.73, "LAK": -0.73, "HSE06": -0.76}, {"member": "cell 1, site 91, O 107 (InZn3)", "note": "Its form is of a sort that usually isn't the lowest at this charge.", "r²SCAN": -0.46, "LAK": -0.49, "HSE06": -0.47}, {"member": "cell 1, site 94, O 115 (InZn3)", "note": "Its form leaves a lasting rearrangement of the film. Its form is of a sort that usually isn't the lowest at this charge.", "r²SCAN": 0.14, "LAK": 0.13, "HSE06": 0.14}, {"member": "cell 2, site 113, O 125 (In2Zn2)", "note": "Its form is of a sort that usually isn't the lowest at this charge.", "r²SCAN": -0.37, "LAK": -0.4, "HSE06": -0.4}, {"member": "cell 2, site 122, O 145 (In3Zn2)", "note": "Its form leaves a lasting rearrangement of the film. Its form is of a sort that usually isn't the lowest at this charge.", "r²SCAN": -0.48, "LAK": -0.53, "HSE06": -0.47}, {"member": "cell 2, site 130, O 130 (In2Zn2)", "note": "Its form leaves a lasting rearrangement of the film. Its form is of a sort that usually isn't the lowest at this charge.", "r²SCAN": 0.1, "LAK": 0.09, "HSE06": 0.1}, {"member": "cell 2, site 141, O 128 (InZn3)", "note": "Its form leaves a lasting rearrangement of the film. Its form is of a sort that usually isn't the lowest at this charge.", "r²SCAN": 0.59, "LAK": 0.59, "HSE06": 0.59}, {"member": "cell 3, site 102, O 96 (InZn3)", "note": "Its form is of a sort that usually isn't the lowest at this charge.", "r²SCAN": 0.12}, {"member": "cell 3, site 128, O 141 (In2Zn2)", "note": "Its form is of a sort that usually isn't the lowest at this charge.", "r²SCAN": -0.03, "LAK": -0.03, "HSE06": -0.04}, {"member": "cell 3, site 134, O 84 (Zn3)", "note": "Its form is of a sort that usually isn't the lowest at this charge.", "r²SCAN": -0.89, "LAK": -0.92, "HSE06": -0.97}, {"member": "cell 3, site 77, O 92 (Zn4)", "note": "Its form leaves a lasting rearrangement of the film. Its form is of a sort that usually isn't the lowest at this charge.", "r²SCAN": -0.47, "LAK": -0.49, "HSE06": -0.48}, {"member": "cell 4, site 100, O 135 (InZn3)", "note": "Its form is of a sort that usually isn't the lowest at this charge.", "r²SCAN": -0.52, "LAK": -0.56}, {"member": "cell 4, site 120, O 114 (InZn3)", "note": "Its form is of a sort that usually isn't the lowest at this charge.", "r²SCAN": -0.2, "LAK": -0.24, "HSE06": -0.23}, {"member": "cell 4, site 144, O 109 (In2Zn2)", "note": "Its form is of a sort that usually isn't the lowest at this charge.", "LAK": -0.59, "HSE06": -0.59}, {"member": "cell 4, site 77, O 75 (InZn3)", "note": "Its form leaves a lasting rearrangement of the film. Its form is of a sort that usually isn't the lowest at this charge.", "r²SCAN": -0.46, "LAK": -0.49, "HSE06": -0.49}, {"note": "Its form is of a sort that usually isn't the lowest at this charge.", "r²SCAN": -0.5, "LAK": -0.49, "HSE06": -0.49}, {"member": "cell 5, site 138, O 116 (InZn3)", "note": "Its form is shallow in r²SCAN, and may ionise in a larger cell. Its form is of a sort that usually isn't the lowest at this charge.", "r²SCAN": -0.66, "LAK": -0.69, "HSE06": -0.68}, {"member": "cell 5, site 72, O 92 (Zn4)", "note": "Its form leaves a lasting rearrangement of the film. Its form is of a sort that usually isn't the lowest at this charge.", "r²SCAN": -0.27, "LAK": -0.29, "HSE06": -0.29}, {"member": "cell 5, site 93, O 133 (InZn3)", "note": "Its form is of a sort that usually isn't the lowest at this charge.", "r²SCAN": -0.72, "LAK": -0.74, "HSE06": -0.73}, {"member": "cell 6, site 104, O 107 (In2Zn2)", "note": "Its form is of a sort that usually isn't the lowest at this charge.", "r²SCAN": -0.5, "LAK": -0.51}, {"member": "cell 6, site 133, O 149 (Zn4)", "note": "Its form is of a sort that usually isn't the lowest at this charge.", "r²SCAN": -0.66, "LAK": -0.72, "HSE06": -0.74}, {"member": "cell 6, site 146, O 146 (InZn3)", "note": "Its form leaves a lasting rearrangement of the film. Its form is of a sort that usually isn't the lowest at this charge.", "r²SCAN": -0.33, "LAK": -0.34, "HSE06": -0.35}, {"member": "cell 6, site 74, O 149 (Zn4)", "note": "Its form leaves a lasting rearrangement of the film. Its form is of a sort that usually isn't the lowest at this charge.", "r²SCAN": -0.21, "LAK": -0.26, "HSE06": -0.27}, {"member": "cell 7, site 129, O 82 (InZn3)", "note": "Its form is of a sort that usually isn't the lowest at this charge.", "r²SCAN": -0.24, "LAK": -0.26, "HSE06": -0.28}, {"member": "cell 7, site 131, O 78 (Zn4)", "note": "Its form is of a sort that usually isn't the lowest at this charge.", "r²SCAN": -0.4, "LAK": -0.44, "HSE06": -0.46}, {"member": "cell 7, site 83, O 102 (InZn3)", "note": "Its form is of a sort that usually isn't the lowest at this charge. Its form relaxes to another structure in HSE06.", "r²SCAN": -0.33, "LAK": -0.33, "HSE06": -0.38}, {"member": "cell 7, site 93, O 135 (In2Zn2)", "note": "Its form is of a sort that usually isn't the lowest at this charge.", "r²SCAN": -0.77, "LAK": -0.79, "HSE06": -0.82}]}, {"quantity": "the O 1s shift of a hydroxyl's O at charge +1, with the hole, in eV", "methods_and_checks": ["Plane-wave PAW DFT in VASP 6.6.1, with the potentials In_d, Ga_d_GW, Zn, O and H, at 450 eV, in a periodic amorphous cell of about 72 metal atoms, made self-consistent at the one k-point (¼, ¼, ¼). Each run begins with a rough one in PBEsol, which in a charged cell gives a BRMIX warning, as it starts from neutral atoms. Every run is a single point at a structure that r²SCAN relaxed in our DFT code, in a cell that a learned potential had quenched. A defect's structure is a minimum from a search about one site. It needn't be the lowest there, nor its charge the stable one. The cell has one defect for about 100 O, and a uniform background cancels any charge. Its O are matched to the perfect film's by the least movement, which also names any vacant site, and a distance from the defect is from the nearest of that site and its H. r²SCAN and LAK are meta-GGAs, and HSE06 is a screened hybrid. A shift is a core electron's binding energy, as XPS sees it, less its element's mean in the perfect cell. An initial-state shift has no hole, and is that of the depth of r²SCAN's 1s level, for the metals too. A shift with the hole comes from the cost in total energy of taking an electron from one atom's O 1s, In 3d, Ga 2p or Zn 2p shell and out of the cell, while the valence electrons relax, without spin, and the atoms and the other core electrons are held. That cost less the 1s level's depth is set against its mean over eight O, or two atoms of that metal, drawn at random from the perfect cell, and the difference is added to the initial-state shift. A defect's cell is aligned with the perfect one on the levels of the half of the atoms that lie furthest from the defect. The atoms described are any hydroxyl's O, the nearest metal to any H on metal and, where electrons are trapped, the nearby metal or pair of metals whose spheres gain most s electrons in r²SCAN. Beside an H, those must also match the metals that hold the electrons in our DFT code. If that leaves no O or no metal, the most changed one is added, which is that within 4 Å whose 1s level the defect moves most, up or down. In, Ga and Zn count as bonded to O within 2.65, 2.35 and 2.5 Å, and to H within 2.45, 2.2 and 2.25, and H to O within 1.3. An initial-state shift can have the wrong sign beside a defect: in our first 450 or so defects, r²SCAN's hole added 0.4 to 1.0 eV at a hydroxyl, and took 0.3 to 1.0 eV from a metal with trapped electrons, 0.2 ± 0.1 from a hydride's metal and 0.1 ± 0.2 from an O beside a vacancy. Beside a charged defect that was alone, with no free carriers, the shifts would be roughly 0.2 eV higher for each positive charge and lower for each negative one, which can be 100% of them, and that isn't added. The few drawn atoms leave the zero of the shifts with a hole unsure by about 0.04 eV, or 8% of a shift of 0.5 eV. In five defects' cells, a cutoff of 600 eV or four k-points moved r²SCAN's shifts by at most 0.01 eV, or 2% of their mean size. Between gases, such shifts were within about 5% of those of PySCF with all electrons, though each metal had only two or three gases. No larger cell was tried, and no second code has repeated a film. Against hydroxyls' measured O 1s shifts in eight crystalline hydroxides and oxyhydroxides, r²SCAN's were 14% (0.16 eV) off on average, mostly too small, which passes our bar of 25%. LAK's and HSE06's were 12% off. In amorphous InGaZnO₄, ZnGa₂O₄ and ZnAl₂O₄, seven separations of O 1s from a metal's line, less the same in that metal's own oxide, were 92% (0.23 eV) off in r²SCAN, which misses that bar, though the sources themselves scatter by 0.1 to 0.3 eV. The shifts of metal–metal bonds in GaSe and InSe had the right sign and were 33% too small, but are too few for a test. No shift at a vacancy or a hydride was checked."], "members": [{"member": "cell 1, site 129, O 144 (Zn3)", "r²SCAN": 1.63, "LAK": 1.76, "HSE06": 1.65}, {"member": "cell 1, site 89, O 108 (Zn3)", "r²SCAN": 2.08, "LAK": 2.25, "HSE06": 2.14}, {"member": "cell 1, site 91, O 132 (InZn)", "r²SCAN": 1.15, "LAK": 1.29, "HSE06": 1.19}, {"member": "cell 1, site 94, O 130 (InZn)", "note": "Its form leaves a lasting rearrangement of the film. Its form lies over another that a wider search found at its site.", "r²SCAN": 0.79, "LAK": 0.91, "HSE06": 0.78}, {"member": "cell 1, site 94, from a later search, O 130 (In2Zn)", "note": "Its form leaves a lasting rearrangement of the film.", "r²SCAN": 1.01, "LAK": 1.15, "HSE06": 1.01}, {"member": "cell 2, site 113, O 85 (InZn2)", "r²SCAN": 1.74, "LAK": 1.92, "HSE06": 1.79}, {"member": "cell 2, site 122, O 138 (Zn3)", "r²SCAN": 1.39, "LAK": 1.53, "HSE06": 1.4}, {"member": "cell 2, site 130, O 118 (InZn2)", "note": "Its form lies over another that a wider search found at its site.", "r²SCAN": 1.52, "LAK": 1.69, "HSE06": 1.54}, {"member": "cell 2, site 141, O 86 (Zn3)", "r²SCAN": 1.0, "LAK": 1.12, "HSE06": 1.01}, {"member": "cell 3, site 102, O 135 (Zn3)", "note": "Its form leaves a lasting rearrangement of the film.", "r²SCAN": 1.54, "LAK": 1.67, "HSE06": 1.56}, {"member": "cell 3, site 128, O 129 (Zn3)", "note": "Its form lies over another that a wider search found at its site.", "r²SCAN": 1.42, "LAK": 1.56, "HSE06": 1.45}, {"member": "cell 3, site 128, from a later search, O 129 (Zn3)", "note": "Its form leaves a lasting rearrangement of the film.", "r²SCAN": 1.38, "LAK": 1.5, "HSE06": 1.41}, {"member": "cell 3, site 77, O 88 (In2Zn)", "note": "Its form leaves a lasting rearrangement of the film.", "r²SCAN": 1.0, "LAK": 1.17, "HSE06": 1.02}, {"member": "cell 4, site 100, O 96 (InZn2)", "r²SCAN": 1.49, "LAK": 1.62, "HSE06": 1.5}, {"member": "cell 4, site 120, O 131 (Zn3)", "note": "Its form leaves a lasting rearrangement of the film.", "r²SCAN": 1.5, "LAK": 1.64, "HSE06": 1.53}, {"member": "cell 4, site 144, O 119 (Zn3)", "r²SCAN": 1.68, "LAK": 1.81, "HSE06": 1.69}, {"member": "cell 4, site 77, O 130 (Zn3)", "note": "Its form leaves a lasting rearrangement of the film. Its form lies over another that a wider search found at its site.", "r²SCAN": 1.39, "LAK": 1.52, "HSE06": 1.37}, {"member": "cell 4, site 77, from a later search, O 130 (Zn3)", "note": "Its form leaves a lasting rearrangement of the film.", "r²SCAN": 0.96, "LAK": 1.03, "HSE06": 0.93}, {"r²SCAN": 1.83, "LAK": 2.02, "HSE06": 1.9}, {"member": "cell 5, site 138, O 101 (In2Zn)", "r²SCAN": 0.99, "LAK": 1.07, "HSE06": 1.02}, {"member": "cell 5, site 72, O 143 (In2Zn)", "r²SCAN": 1.53, "LAK": 1.68, "HSE06": 1.6}, {"member": "cell 5, site 93, O 104 (In2Zn)", "r²SCAN": 2.03, "LAK": 2.22, "HSE06": 2.1}, {"member": "cell 6, site 104, O 98 (InZn)", "note": "Its form leaves a lasting rearrangement of the film. Its form lies over another that a wider search found at its site.", "HSE06": 0.82}, {"member": "cell 6, site 104, from a later search, O 98 (InZn)", "note": "Its form leaves a lasting rearrangement of the film.", "r²SCAN": 0.82, "LAK": 0.94, "HSE06": 0.81}, {"member": "cell 6, site 133, O 87 (InZn2)", "note": "Its form leaves a lasting rearrangement of the film.", "r²SCAN": 1.29, "LAK": 1.39, "HSE06": 1.29}, {"member": "cell 6, site 146, O 150 (InZn2)", "r²SCAN": 1.96, "LAK": 2.12, "HSE06": 2.0}, {"member": "cell 6, site 74, O 85 (InZn2)", "LAK": 2.0}, {"member": "cell 7, site 129, O 142 (Zn3)", "r²SCAN": 1.73, "LAK": 1.85, "HSE06": 1.75}, {"member": "cell 7, site 131, O 86 (In3)", "note": "Its form lies over another that a wider search found at its site.", "r²SCAN": 1.84, "LAK": 2.02, "HSE06": 1.88}, {"member": "cell 7, site 83, O 76 (InZn2)", "r²SCAN": 2.58, "LAK": 2.73, "HSE06": 2.64}, {"member": "cell 7, site 93, O 109 (InZn2)", "note": "Its form lies over another that a wider search found at its site.", "r²SCAN": 1.41, "LAK": 1.56, "HSE06": 1.43}]}, {"quantity": "the O 1s shift of a hydroxyl's O at charge −1 (with two electrons trapped on metals), with the hole, in eV", "methods_and_checks": ["Plane-wave PAW DFT in VASP 6.6.1, with the potentials In_d, Ga_d_GW, Zn, O and H, at 450 eV, in a periodic amorphous cell of about 72 metal atoms, made self-consistent at the one k-point (¼, ¼, ¼). Each run begins with a rough one in PBEsol, which in a charged cell gives a BRMIX warning, as it starts from neutral atoms. Every run is a single point at a structure that r²SCAN relaxed in our DFT code, in a cell that a learned potential had quenched. A defect's structure is a minimum from a search about one site. It needn't be the lowest there, nor its charge the stable one. The cell has one defect for about 100 O, and a uniform background cancels any charge. Its O are matched to the perfect film's by the least movement, which also names any vacant site, and a distance from the defect is from the nearest of that site and its H. r²SCAN and LAK are meta-GGAs, and HSE06 is a screened hybrid. A shift is a core electron's binding energy, as XPS sees it, less its element's mean in the perfect cell. An initial-state shift has no hole, and is that of the depth of r²SCAN's 1s level, for the metals too. A shift with the hole comes from the cost in total energy of taking an electron from one atom's O 1s, In 3d, Ga 2p or Zn 2p shell and out of the cell, while the valence electrons relax, without spin, and the atoms and the other core electrons are held. That cost less the 1s level's depth is set against its mean over eight O, or two atoms of that metal, drawn at random from the perfect cell, and the difference is added to the initial-state shift. A defect's cell is aligned with the perfect one on the levels of the half of the atoms that lie furthest from the defect. The atoms described are any hydroxyl's O, the nearest metal to any H on metal and, where electrons are trapped, the nearby metal or pair of metals whose spheres gain most s electrons in r²SCAN. Beside an H, those must also match the metals that hold the electrons in our DFT code. If that leaves no O or no metal, the most changed one is added, which is that within 4 Å whose 1s level the defect moves most, up or down. In, Ga and Zn count as bonded to O within 2.65, 2.35 and 2.5 Å, and to H within 2.45, 2.2 and 2.25, and H to O within 1.3. An initial-state shift can have the wrong sign beside a defect: in our first 450 or so defects, r²SCAN's hole added 0.4 to 1.0 eV at a hydroxyl, and took 0.3 to 1.0 eV from a metal with trapped electrons, 0.2 ± 0.1 from a hydride's metal and 0.1 ± 0.2 from an O beside a vacancy. Beside a charged defect that was alone, with no free carriers, the shifts would be roughly 0.2 eV higher for each positive charge and lower for each negative one, which can be 100% of them, and that isn't added. The few drawn atoms leave the zero of the shifts with a hole unsure by about 0.04 eV, or 8% of a shift of 0.5 eV. In five defects' cells, a cutoff of 600 eV or four k-points moved r²SCAN's shifts by at most 0.01 eV, or 2% of their mean size. Between gases, such shifts were within about 5% of those of PySCF with all electrons, though each metal had only two or three gases. No larger cell was tried, and no second code has repeated a film. Against hydroxyls' measured O 1s shifts in eight crystalline hydroxides and oxyhydroxides, r²SCAN's were 14% (0.16 eV) off on average, mostly too small, which passes our bar of 25%. LAK's and HSE06's were 12% off. In amorphous InGaZnO₄, ZnGa₂O₄ and ZnAl₂O₄, seven separations of O 1s from a metal's line, less the same in that metal's own oxide, were 92% (0.23 eV) off in r²SCAN, which misses that bar, though the sources themselves scatter by 0.1 to 0.3 eV. The shifts of metal–metal bonds in GaSe and InSe had the right sign and were 33% too small, but are too few for a test. No shift at a vacancy or a hydride was checked."], "members": [{"member": "cell 1, site 129, O 80 (InZn2)", "note": "Its form is shallow in r²SCAN, and may ionise in a larger cell. Its form leaves a lasting rearrangement of the film. Its form is of a sort that in HSE06 is almost never as stable as charge +1, except in Ga-rich films with no In.", "r²SCAN": 1.67, "LAK": 1.81, "HSE06": 1.68}, {"member": "cell 1, site 89, O 145 (InZn2)", "note": "Its form is shallow in r²SCAN, and may ionise in a larger cell. Its form is of a sort that in HSE06 is almost never as stable as charge +1, except in Ga-rich films with no In.", "r²SCAN": 0.58, "HSE06": 0.49}, {"member": "cell 1, site 91, O 123 (InZn2)", "note": "Its form is shallow in r²SCAN, and may ionise in a larger cell. Its form leaves a lasting rearrangement of the film. Its form lies over another that a wider search found at its site. Its form is of a sort that in HSE06 is almost never as stable as charge +1, except in Ga-rich films with no In.", "LAK": 0.66}, {"member": "cell 1, site 91, from a search of the whole cell, O 132 (InZn2)", "note": "Its form is shallow in r²SCAN, and may ionise in a larger cell. Its form leaves a lasting rearrangement of the film. Its form is of a sort that in HSE06 is almost never as stable as charge +1, except in Ga-rich films with no In.", "r²SCAN": 1.23, "LAK": 1.34, "HSE06": 1.19}, {"member": "cell 1, site 94, O 94 (InZn)", "note": "Its form leaves a lasting rearrangement of the film. Its form is of a sort that in HSE06 is almost never as stable as charge +1, except in Ga-rich films with no In.", "r²SCAN": 1.27, "LAK": 1.43, "HSE06": 1.29}, {"member": "cell 2, site 113, O 136 (InZn2)", "note": "Its form is shallow in r²SCAN, and may ionise in a larger cell. Its form is of a sort that in HSE06 is almost never as stable as charge +1, except in Ga-rich films with no In.", "r²SCAN": 0.5, "LAK": 0.56, "HSE06": 0.46}, {"member": "cell 2, site 122, O 145 (In2Zn)", "note": "Its form is shallow in r²SCAN, and may ionise in a larger cell. Its form leaves a lasting rearrangement of the film. Its form is of a sort that in HSE06 is almost never as stable as charge +1, except in Ga-rich films with no In.", "r²SCAN": 0.55, "LAK": 0.6, "HSE06": 0.49}, {"member": "cell 2, site 130, O 134 (InZn2)", "note": "Its form is shallow in r²SCAN, and may ionise in a larger cell. Its form leaves a lasting rearrangement of the film. Its form is of a sort that in HSE06 is almost never as stable as charge +1, except in Ga-rich films with no In.", "r²SCAN": 1.32, "LAK": 1.4, "HSE06": 1.3}, {"member": "cell 2, site 141, O 136 (InZn2)", "note": "Its form is shallow in r²SCAN, and may ionise in a larger cell. Its form is of a sort that in HSE06 is almost never as stable as charge +1, except in Ga-rich films with no In.", "r²SCAN": 1.75, "LAK": 1.89, "HSE06": 1.79}, {"member": "cell 3, site 102, O 130 (In3)", "note": "Its form is shallow in r²SCAN, and may ionise in a larger cell. Its form is of a sort that in HSE06 is almost never as stable as charge +1, except in Ga-rich films with no In.", "r²SCAN": 1.24, "LAK": 1.39, "HSE06": 1.26}, {"member": "cell 3, site 128, O 95 (In2Zn)", "note": "Its form is shallow in r²SCAN, and may ionise in a larger cell. Its form leaves a lasting rearrangement of the film. Its form is of a sort that in HSE06 is almost never as stable as charge +1, except in Ga-rich films with no In.", "r²SCAN": 0.87, "LAK": 1.01, "HSE06": 0.87}, {"member": "cell 3, site 134, O 74 (Zn3)", "note": "Its form is shallow in r²SCAN, and may ionise in a larger cell. Its form is of a sort that in HSE06 is almost never as stable as charge +1, except in Ga-rich films with no In.", "r²SCAN": 0.74, "LAK": 0.78, "HSE06": 0.72}, {"member": "cell 3, site 77, O 90 (InZn2)", "note": "Its form is shallow in r²SCAN, and may ionise in a larger cell. Its form is of a sort that in HSE06 is almost never as stable as charge +1, except in Ga-rich films with no In.", "r²SCAN": 0.85, "HSE06": 0.82}, {"member": "cell 4, site 100, O 109 (InZn)", "note": "Its form is shallow in r²SCAN, and may ionise in a larger cell. Its form is of a sort that in HSE06 is almost never as stable as charge +1, except in Ga-rich films with no In.", "r²SCAN": 0.8, "LAK": 0.85, "HSE06": 0.73}, {"member": "cell 4, site 120, O 118 (InZn2)", "note": "Its form is shallow in r²SCAN, and may ionise in a larger cell. Its form is of a sort that in HSE06 is almost never as stable as charge +1, except in Ga-rich films with no In.", "r²SCAN": 1.73, "LAK": 1.87, "HSE06": 1.75}, {"member": "cell 4, site 144, O 151 (Zn3)", "note": "Its form is shallow in r²SCAN, and may ionise in a larger cell. Its form lies over another that a wider search found at its site. Its form is of a sort that in HSE06 is almost never as stable as charge +1, except in Ga-rich films with no In.", "r²SCAN": 1.0, "LAK": 1.08, "HSE06": 0.94}, {"member": "cell 4, site 77, O 125 (Zn3)", "note": "Its form is shallow in r²SCAN, and may ionise in a larger cell. Its form leaves a lasting rearrangement of the film. Its form is of a sort that in HSE06 is almost never as stable as charge +1, except in Ga-rich films with no In.", "r²SCAN": 0.16, "HSE06": 0.09}, {"note": "Its form is shallow in r²SCAN, and may ionise in a larger cell. Its form is of a sort that in HSE06 is almost never as stable as charge +1, except in Ga-rich films with no In."}, {"member": "cell 5, site 138, O 138 (InZn2)", "note": "Its form is shallow in r²SCAN, and may ionise in a larger cell. Its form is of a sort that in HSE06 is almost never as stable as charge +1, except in Ga-rich films with no In.", "r²SCAN": 0.34, "LAK": 0.42, "HSE06": 0.3}, {"member": "cell 5, site 72, O 127 (Zn2)", "note": "Its form is shallow in r²SCAN, and may ionise in a larger cell. Its form leaves a lasting rearrangement of the film. Its form is of a sort that in HSE06 is almost never as stable as charge +1, except in Ga-rich films with no In.", "LAK": 0.67, "HSE06": 0.55}, {"member": "cell 5, site 93, O 95 (Zn3)", "note": "Its form is shallow in r²SCAN, and may ionise in a larger cell. Its form leaves a lasting rearrangement of the film. Its form lies over another that a wider search found at its site. Its form is of a sort that in HSE06 is almost never as stable as charge +1, except in Ga-rich films with no In.", "r²SCAN": 1.63, "LAK": 1.73, "HSE06": 1.59}, {"member": "cell 6, site 104, O 126 (InZn2)", "note": "Its form is shallow in r²SCAN, and may ionise in a larger cell. Its form leaves a lasting rearrangement of the film. Its form is of a sort that in HSE06 is almost never as stable as charge +1, except in Ga-rich films with no In.", "r²SCAN": 1.14, "LAK": 1.23, "HSE06": 1.06}, {"member": "cell 6, site 133, O 133 (In2Zn)", "note": "Its form is shallow in r²SCAN, and may ionise in a larger cell. Its form leaves a lasting rearrangement of the film. Its form is of a sort that in HSE06 is almost never as stable as charge +1, except in Ga-rich films with no In.", "r²SCAN": 1.49, "LAK": 1.63, "HSE06": 1.48}, {"member": "cell 6, site 146, O 146 (Zn3)", "note": "Its form is shallow in r²SCAN, and may ionise in a larger cell. Its form leaves a lasting rearrangement of the film. Its form is of a sort that in HSE06 is almost never as stable as charge +1, except in Ga-rich films with no In.", "r²SCAN": 1.48, "LAK": 1.61, "HSE06": 1.46}, {"member": "cell 6, site 74, O 106 (InZn2)", "note": "Its form is shallow in r²SCAN, and may ionise in a larger cell. Its form leaves a lasting rearrangement of the film. Its form is of a sort that in HSE06 is almost never as stable as charge +1, except in Ga-rich films with no In.", "r²SCAN": 0.98, "LAK": 1.09, "HSE06": 0.91}, {"member": "cell 7, site 129, O 145 (Zn3)", "note": "Its form is shallow in r²SCAN, and may ionise in a larger cell. Its form is of a sort that in HSE06 is almost never as stable as charge +1, except in Ga-rich films with no In.", "r²SCAN": 1.07, "LAK": 1.15, "HSE06": 1.03}, {"member": "cell 7, site 131, O 103 (InZn3)", "note": "Its form is shallow in r²SCAN, and may ionise in a larger cell. Its form is of a sort that in HSE06 is almost never as stable as charge +1, except in Ga-rich films with no In.", "r²SCAN": 1.41, "LAK": 1.5, "HSE06": 1.3}, {"member": "cell 7, site 83, O 102 (Zn3)", "note": "Its form is shallow in r²SCAN, and may ionise in a larger cell. Its form leaves a lasting rearrangement of the film. Its form is of a sort that in HSE06 is almost never as stable as charge +1, except in Ga-rich films with no In.", "r²SCAN": 1.01, "LAK": 1.14, "HSE06": 0.99}, {"member": "cell 7, site 93, O 134 (InZn2)", "note": "Its form is shallow in r²SCAN, and may ionise in a larger cell. Its form lies over another that a wider search found at its site. Its form is of a sort that in HSE06 is almost never as stable as charge +1, except in Ga-rich films with no In.", "r²SCAN": 1.05, "LAK": 1.17, "HSE06": 0.99}]}, {"quantity": "the Zn 2p shift of a metal with a share of the trapped electrons at charge −1 (with two electrons trapped on metals), with the hole, in eV", "methods_and_checks": ["Plane-wave PAW DFT in VASP 6.6.1, with the potentials In_d, Ga_d_GW, Zn, O and H, at 450 eV, in a periodic amorphous cell of about 72 metal atoms, made self-consistent at the one k-point (¼, ¼, ¼). Each run begins with a rough one in PBEsol, which in a charged cell gives a BRMIX warning, as it starts from neutral atoms. Every run is a single point at a structure that r²SCAN relaxed in our DFT code, in a cell that a learned potential had quenched. A defect's structure is a minimum from a search about one site. It needn't be the lowest there, nor its charge the stable one. The cell has one defect for about 100 O, and a uniform background cancels any charge. Its O are matched to the perfect film's by the least movement, which also names any vacant site, and a distance from the defect is from the nearest of that site and its H. r²SCAN and LAK are meta-GGAs, and HSE06 is a screened hybrid. A shift is a core electron's binding energy, as XPS sees it, less its element's mean in the perfect cell. An initial-state shift has no hole, and is that of the depth of r²SCAN's 1s level, for the metals too. A shift with the hole comes from the cost in total energy of taking an electron from one atom's O 1s, In 3d, Ga 2p or Zn 2p shell and out of the cell, while the valence electrons relax, without spin, and the atoms and the other core electrons are held. That cost less the 1s level's depth is set against its mean over eight O, or two atoms of that metal, drawn at random from the perfect cell, and the difference is added to the initial-state shift. A defect's cell is aligned with the perfect one on the levels of the half of the atoms that lie furthest from the defect. The atoms described are any hydroxyl's O, the nearest metal to any H on metal and, where electrons are trapped, the nearby metal or pair of metals whose spheres gain most s electrons in r²SCAN. Beside an H, those must also match the metals that hold the electrons in our DFT code. If that leaves no O or no metal, the most changed one is added, which is that within 4 Å whose 1s level the defect moves most, up or down. In, Ga and Zn count as bonded to O within 2.65, 2.35 and 2.5 Å, and to H within 2.45, 2.2 and 2.25, and H to O within 1.3. An initial-state shift can have the wrong sign beside a defect: in our first 450 or so defects, r²SCAN's hole added 0.4 to 1.0 eV at a hydroxyl, and took 0.3 to 1.0 eV from a metal with trapped electrons, 0.2 ± 0.1 from a hydride's metal and 0.1 ± 0.2 from an O beside a vacancy. Beside a charged defect that was alone, with no free carriers, the shifts would be roughly 0.2 eV higher for each positive charge and lower for each negative one, which can be 100% of them, and that isn't added. The few drawn atoms leave the zero of the shifts with a hole unsure by about 0.04 eV, or 8% of a shift of 0.5 eV. In five defects' cells, a cutoff of 600 eV or four k-points moved r²SCAN's shifts by at most 0.01 eV, or 2% of their mean size. Between gases, such shifts were within about 5% of those of PySCF with all electrons, though each metal had only two or three gases. No larger cell was tried, and no second code has repeated a film. Against hydroxyls' measured O 1s shifts in eight crystalline hydroxides and oxyhydroxides, r²SCAN's were 14% (0.16 eV) off on average, mostly too small, which passes our bar of 25%. LAK's and HSE06's were 12% off. In amorphous InGaZnO₄, ZnGa₂O₄ and ZnAl₂O₄, seven separations of O 1s from a metal's line, less the same in that metal's own oxide, were 92% (0.23 eV) off in r²SCAN, which misses that bar, though the sources themselves scatter by 0.1 to 0.3 eV. The shifts of metal–metal bonds in GaSe and InSe had the right sign and were 33% too small, but are too few for a test. No shift at a vacancy or a hydride was checked."], "members": [{"member": "cell 1, site 129, Zn 28 (3 O)", "note": "Its form is shallow in r²SCAN, and may ionise in a larger cell. Its form leaves a lasting rearrangement of the film. Its form is of a sort that in HSE06 is almost never as stable as charge +1, except in Ga-rich films with no In.", "r²SCAN": 0.01, "LAK": -0.06, "HSE06": -0.06}, {"member": "cell 1, site 129, Zn 57 (3 O)", "note": "Its form is shallow in r²SCAN, and may ionise in a larger cell. Its form leaves a lasting rearrangement of the film. Its form is of a sort that in HSE06 is almost never as stable as charge +1, except in Ga-rich films with no In.", "r²SCAN": 0.12, "LAK": 0.08, "HSE06": 0.07}, {"member": "cell 1, site 89, Zn 30 (3 O)", "note": "Its form is shallow in r²SCAN, and may ionise in a larger cell. Its form is of a sort that in HSE06 is almost never as stable as charge +1, except in Ga-rich films with no In.", "r²SCAN": -0.38, "LAK": -0.51, "HSE06": -0.55}, {"member": "cell 1, site 89, Zn 67 (3 O)", "note": "Its form is shallow in r²SCAN, and may ionise in a larger cell. Its form is of a sort that in HSE06 is almost never as stable as charge +1, except in Ga-rich films with no In.", "r²SCAN": -0.61, "LAK": -0.75, "HSE06": -0.8}, {"member": "cell 4, site 100, Zn 64 (3 O)", "note": "Its form is shallow in r²SCAN, and may ionise in a larger cell. Its form is of a sort that in HSE06 is almost never as stable as charge +1, except in Ga-rich films with no In.", "r²SCAN": -0.4, "HSE06": -0.52}, {"member": "cell 4, site 120, Zn 67 (3 O)", "note": "Its form is shallow in r²SCAN, and may ionise in a larger cell. Its form is of a sort that in HSE06 is almost never as stable as charge +1, except in Ga-rich films with no In.", "r²SCAN": -0.64, "LAK": -0.75, "HSE06": -0.79}, {"member": "cell 4, site 120, Zn 69 (3 O)", "note": "Its form is shallow in r²SCAN, and may ionise in a larger cell. Its form is of a sort that in HSE06 is almost never as stable as charge +1, except in Ga-rich films with no In.", "r²SCAN": -0.48, "HSE06": -0.61}, {"member": "cell 4, site 144, Zn 51 (3 O)", "note": "Its form is shallow in r²SCAN, and may ionise in a larger cell. Its form lies over another that a wider search found at its site. Its form is of a sort that in HSE06 is almost never as stable as charge +1, except in Ga-rich films with no In.", "r²SCAN": -0.22, "LAK": -0.3, "HSE06": -0.33}, {"member": "cell 4, site 144, Zn 59 (3 O)", "note": "Its form is shallow in r²SCAN, and may ionise in a larger cell. Its form lies over another that a wider search found at its site. Its form is of a sort that in HSE06 is almost never as stable as charge +1, except in Ga-rich films with no In.", "LAK": -0.22, "HSE06": -0.28}, {"note": "Its form is shallow in r²SCAN, and may ionise in a larger cell. Its form is of a sort that in HSE06 is almost never as stable as charge +1, except in Ga-rich films with no In.", "r²SCAN": 0.02, "LAK": -0.06, "HSE06": -0.02}, {"member": "cell 5, site 72, Zn 23 (3 O)", "note": "Its form is shallow in r²SCAN, and may ionise in a larger cell. Its form leaves a lasting rearrangement of the film. Its form is of a sort that in HSE06 is almost never as stable as charge +1, except in Ga-rich films with no In.", "r²SCAN": 0.23, "LAK": 0.16, "HSE06": 0.2}, {"member": "cell 6, site 133, Zn 51 (3 O)", "note": "Its form is shallow in r²SCAN, and may ionise in a larger cell. Its form leaves a lasting rearrangement of the film. Its form is of a sort that in HSE06 is almost never as stable as charge +1, except in Ga-rich films with no In.", "r²SCAN": 0.3, "LAK": 0.27}, {"member": "cell 6, site 146, Zn 23 (3 O)", "note": "Its form is shallow in r²SCAN, and may ionise in a larger cell. Its form leaves a lasting rearrangement of the film. Its form is of a sort that in HSE06 is almost never as stable as charge +1, except in Ga-rich films with no In.", "r²SCAN": -0.13, "LAK": -0.18}, {"member": "cell 6, site 146, Zn 67 (3 O)", "note": "Its form is shallow in r²SCAN, and may ionise in a larger cell. Its form leaves a lasting rearrangement of the film. Its form is of a sort that in HSE06 is almost never as stable as charge +1, except in Ga-rich films with no In.", "r²SCAN": -0.08, "LAK": -0.13, "HSE06": -0.19}, {"member": "cell 6, site 74, Zn 62 (3 O)", "note": "Its form is shallow in r²SCAN, and may ionise in a larger cell. Its form leaves a lasting rearrangement of the film. Its form is of a sort that in HSE06 is almost never as stable as charge +1, except in Ga-rich films with no In.", "r²SCAN": -0.22, "LAK": -0.32, "HSE06": -0.33}, {"member": "cell 7, site 129, Zn 23 (3 O)", "note": "Its form is shallow in r²SCAN, and may ionise in a larger cell. Its form is of a sort that in HSE06 is almost never as stable as charge +1, except in Ga-rich films with no In.", "r²SCAN": 0.24, "HSE06": 0.18}, {"member": "cell 7, site 129, Zn 33 (3 O)", "note": "Its form is shallow in r²SCAN, and may ionise in a larger cell. Its form is of a sort that in HSE06 is almost never as stable as charge +1, except in Ga-rich films with no In.", "r²SCAN": -0.08, "LAK": -0.22, "HSE06": -0.16}, {"member": "cell 7, site 83, Zn 37 (3 O)", "note": "Its form is shallow in r²SCAN, and may ionise in a larger cell. Its form leaves a lasting rearrangement of the film. Its form is of a sort that in HSE06 is almost never as stable as charge +1, except in Ga-rich films with no In.", "r²SCAN": 0.19, "LAK": 0.1, "HSE06": 0.16}, {"member": "cell 7, site 83, Zn 52 (3 O)", "note": "Its form is shallow in r²SCAN, and may ionise in a larger cell. Its form leaves a lasting rearrangement of the film. Its form is of a sort that in HSE06 is almost never as stable as charge +1, except in Ga-rich films with no In.", "r²SCAN": 0.44, "LAK": 0.38, "HSE06": 0.37}, {"member": "cell 7, site 93, Zn 50 (3 O)", "note": "Its form is shallow in r²SCAN, and may ionise in a larger cell. Its form lies over another that a wider search found at its site. Its form is of a sort that in HSE06 is almost never as stable as charge +1, except in Ga-rich films with no In.", "r²SCAN": -0.19, "LAK": -0.31, "HSE06": -0.29}]}, {"quantity": "the Zn 2p shift of the most changed metal within 4 Å at charge +1, with the hole, in eV", "methods_and_checks": ["Plane-wave PAW DFT in VASP 6.6.1, with the potentials In_d, Ga_d_GW, Zn, O and H, at 450 eV, in a periodic amorphous cell of about 72 metal atoms, made self-consistent at the one k-point (¼, ¼, ¼). Each run begins with a rough one in PBEsol, which in a charged cell gives a BRMIX warning, as it starts from neutral atoms. Every run is a single point at a structure that r²SCAN relaxed in our DFT code, in a cell that a learned potential had quenched. A defect's structure is a minimum from a search about one site. It needn't be the lowest there, nor its charge the stable one. The cell has one defect for about 100 O, and a uniform background cancels any charge. Its O are matched to the perfect film's by the least movement, which also names any vacant site, and a distance from the defect is from the nearest of that site and its H. r²SCAN and LAK are meta-GGAs, and HSE06 is a screened hybrid. A shift is a core electron's binding energy, as XPS sees it, less its element's mean in the perfect cell. An initial-state shift has no hole, and is that of the depth of r²SCAN's 1s level, for the metals too. A shift with the hole comes from the cost in total energy of taking an electron from one atom's O 1s, In 3d, Ga 2p or Zn 2p shell and out of the cell, while the valence electrons relax, without spin, and the atoms and the other core electrons are held. That cost less the 1s level's depth is set against its mean over eight O, or two atoms of that metal, drawn at random from the perfect cell, and the difference is added to the initial-state shift. A defect's cell is aligned with the perfect one on the levels of the half of the atoms that lie furthest from the defect. The atoms described are any hydroxyl's O, the nearest metal to any H on metal and, where electrons are trapped, the nearby metal or pair of metals whose spheres gain most s electrons in r²SCAN. Beside an H, those must also match the metals that hold the electrons in our DFT code. If that leaves no O or no metal, the most changed one is added, which is that within 4 Å whose 1s level the defect moves most, up or down. In, Ga and Zn count as bonded to O within 2.65, 2.35 and 2.5 Å, and to H within 2.45, 2.2 and 2.25, and H to O within 1.3. An initial-state shift can have the wrong sign beside a defect: in our first 450 or so defects, r²SCAN's hole added 0.4 to 1.0 eV at a hydroxyl, and took 0.3 to 1.0 eV from a metal with trapped electrons, 0.2 ± 0.1 from a hydride's metal and 0.1 ± 0.2 from an O beside a vacancy. Beside a charged defect that was alone, with no free carriers, the shifts would be roughly 0.2 eV higher for each positive charge and lower for each negative one, which can be 100% of them, and that isn't added. The few drawn atoms leave the zero of the shifts with a hole unsure by about 0.04 eV, or 8% of a shift of 0.5 eV. In five defects' cells, a cutoff of 600 eV or four k-points moved r²SCAN's shifts by at most 0.01 eV, or 2% of their mean size. Between gases, such shifts were within about 5% of those of PySCF with all electrons, though each metal had only two or three gases. No larger cell was tried, and no second code has repeated a film. Against hydroxyls' measured O 1s shifts in eight crystalline hydroxides and oxyhydroxides, r²SCAN's were 14% (0.16 eV) off on average, mostly too small, which passes our bar of 25%. LAK's and HSE06's were 12% off. In amorphous InGaZnO₄, ZnGa₂O₄ and ZnAl₂O₄, seven separations of O 1s from a metal's line, less the same in that metal's own oxide, were 92% (0.23 eV) off in r²SCAN, which misses that bar, though the sources themselves scatter by 0.1 to 0.3 eV. The shifts of metal–metal bonds in GaSe and InSe had the right sign and were 33% too small, but are too few for a test. No shift at a vacancy or a hydride was checked."], "members": [{"member": "cell 1, site 129, Zn 29 (4 O)", "r²SCAN": 0.16, "LAK": 0.13, "HSE06": 0.19}, {"member": "cell 1, site 89, Zn 52 (4 O)", "LAK": 0.08, "HSE06": 0.14}, {"member": "cell 1, site 91, Zn 22 (3 O)", "r²SCAN": 0.12, "LAK": 0.09, "HSE06": 0.14}, {"member": "cell 1, site 94, Zn 20 (4 O)", "note": "Its form leaves a lasting rearrangement of the film. Its form lies over another that a wider search found at its site.", "r²SCAN": -0.1, "HSE06": -0.12}, {"member": "cell 2, site 113, Zn 41 (4 O)", "r²SCAN": 0.19, "LAK": 0.2, "HSE06": 0.16}, {"member": "cell 2, site 122, Zn 65 (4 O)", "r²SCAN": 0.33, "LAK": 0.36, "HSE06": 0.32}, {"member": "cell 2, site 130, Zn 52 (4 O)", "note": "Its form lies over another that a wider search found at its site.", "r²SCAN": 0.12, "LAK": 0.14, "HSE06": 0.12}, {"member": "cell 2, site 141, Zn 18 (4 O)", "r²SCAN": 0.38, "LAK": 0.42, "HSE06": 0.39}, {"member": "cell 3, site 102, Zn 42 (4 O)", "note": "Its form leaves a lasting rearrangement of the film.", "r²SCAN": -0.33, "LAK": -0.37, "HSE06": -0.35}, {"member": "cell 3, site 128, Zn 55 (3 O)", "note": "Its form lies over another that a wider search found at its site.", "r²SCAN": 0.96, "LAK": 0.97, "HSE06": 1.02}, {"member": "cell 3, site 128, from a later search, Zn 61 (4 O)", "note": "Its form leaves a lasting rearrangement of the film.", "r²SCAN": 0.29, "LAK": 0.31, "HSE06": 0.33}, {"member": "cell 3, site 77, Zn 39 (4 O)", "note": "Its form leaves a lasting rearrangement of the film.", "r²SCAN": 0.63, "LAK": 0.66, "HSE06": 0.67}, {"member": "cell 4, site 100, Zn 63 (4 O)", "r²SCAN": 0.19, "LAK": 0.22, "HSE06": 0.21}, {"member": "cell 4, site 120, Zn 71 (4 O)", "note": "Its form leaves a lasting rearrangement of the film.", "r²SCAN": 0.46, "LAK": 0.5, "HSE06": 0.47}, {"member": "cell 4, site 144, Zn 57 (4 O)", "r²SCAN": -0.13, "LAK": -0.13}, {"member": "cell 4, site 77, Zn 24 (4 O)", "note": "Its form leaves a lasting rearrangement of the film. Its form lies over another that a wider search found at its site.", "r²SCAN": -0.13, "LAK": -0.12}, {"member": "cell 4, site 77, from a later search, Zn 20 (4 O)", "note": "Its form leaves a lasting rearrangement of the film.", "LAK": 0.13}, {"r²SCAN": 0.03, "LAK": 0.03, "HSE06": 0.04}, {"member": "cell 5, site 72, Zn 23 (3 O)", "r²SCAN": 0.76, "LAK": 0.76}, {"member": "cell 6, site 104, Zn 44 (3 O)", "note": "Its form leaves a lasting rearrangement of the film. Its form lies over another that a wider search found at its site.", "r²SCAN": 0.6, "HSE06": 0.67}, {"member": "cell 6, site 104, from a later search, Zn 44 (3 O)", "note": "Its form leaves a lasting rearrangement of the film.", "r²SCAN": 0.46, "LAK": 0.47, "HSE06": 0.53}, {"member": "cell 6, site 146, Zn 37 (4 O)", "r²SCAN": 0.3, "LAK": 0.28, "HSE06": 0.34}, {"member": "cell 6, site 74, Zn 34 (4 O)", "LAK": 0.09}, {"member": "cell 7, site 129, Zn 32 (4 O)", "r²SCAN": -0.05, "LAK": -0.1, "HSE06": -0.08}, {"member": "cell 7, site 93, Zn 20 (4 O)", "note": "Its form lies over another that a wider search found at its site.", "r²SCAN": 0.32, "LAK": 0.31, "HSE06": 0.33}]}, {"quantity": "the Zn 2p shift of the nearest metal to an H on metal at charge −1, with the hole, in eV", "methods_and_checks": ["Plane-wave PAW DFT in VASP 6.6.1, with the potentials In_d, Ga_d_GW, Zn, O and H, at 450 eV, in a periodic amorphous cell of about 72 metal atoms, made self-consistent at the one k-point (¼, ¼, ¼). Each run begins with a rough one in PBEsol, which in a charged cell gives a BRMIX warning, as it starts from neutral atoms. Every run is a single point at a structure that r²SCAN relaxed in our DFT code, in a cell that a learned potential had quenched. A defect's structure is a minimum from a search about one site. It needn't be the lowest there, nor its charge the stable one. The cell has one defect for about 100 O, and a uniform background cancels any charge. Its O are matched to the perfect film's by the least movement, which also names any vacant site, and a distance from the defect is from the nearest of that site and its H. r²SCAN and LAK are meta-GGAs, and HSE06 is a screened hybrid. A shift is a core electron's binding energy, as XPS sees it, less its element's mean in the perfect cell. An initial-state shift has no hole, and is that of the depth of r²SCAN's 1s level, for the metals too. A shift with the hole comes from the cost in total energy of taking an electron from one atom's O 1s, In 3d, Ga 2p or Zn 2p shell and out of the cell, while the valence electrons relax, without spin, and the atoms and the other core electrons are held. That cost less the 1s level's depth is set against its mean over eight O, or two atoms of that metal, drawn at random from the perfect cell, and the difference is added to the initial-state shift. A defect's cell is aligned with the perfect one on the levels of the half of the atoms that lie furthest from the defect. The atoms described are any hydroxyl's O, the nearest metal to any H on metal and, where electrons are trapped, the nearby metal or pair of metals whose spheres gain most s electrons in r²SCAN. Beside an H, those must also match the metals that hold the electrons in our DFT code. If that leaves no O or no metal, the most changed one is added, which is that within 4 Å whose 1s level the defect moves most, up or down. In, Ga and Zn count as bonded to O within 2.65, 2.35 and 2.5 Å, and to H within 2.45, 2.2 and 2.25, and H to O within 1.3. An initial-state shift can have the wrong sign beside a defect: in our first 450 or so defects, r²SCAN's hole added 0.4 to 1.0 eV at a hydroxyl, and took 0.3 to 1.0 eV from a metal with trapped electrons, 0.2 ± 0.1 from a hydride's metal and 0.1 ± 0.2 from an O beside a vacancy. Beside a charged defect that was alone, with no free carriers, the shifts would be roughly 0.2 eV higher for each positive charge and lower for each negative one, which can be 100% of them, and that isn't added. The few drawn atoms leave the zero of the shifts with a hole unsure by about 0.04 eV, or 8% of a shift of 0.5 eV. In five defects' cells, a cutoff of 600 eV or four k-points moved r²SCAN's shifts by at most 0.01 eV, or 2% of their mean size. Between gases, such shifts were within about 5% of those of PySCF with all electrons, though each metal had only two or three gases. No larger cell was tried, and no second code has repeated a film. Against hydroxyls' measured O 1s shifts in eight crystalline hydroxides and oxyhydroxides, r²SCAN's were 14% (0.16 eV) off on average, mostly too small, which passes our bar of 25%. LAK's and HSE06's were 12% off. In amorphous InGaZnO₄, ZnGa₂O₄ and ZnAl₂O₄, seven separations of O 1s from a metal's line, less the same in that metal's own oxide, were 92% (0.23 eV) off in r²SCAN, which misses that bar, though the sources themselves scatter by 0.1 to 0.3 eV. The shifts of metal–metal bonds in GaSe and InSe had the right sign and were 33% too small, but are too few for a test. No shift at a vacancy or a hydride was checked."], "members": [{"member": "cell 1, site 129, Zn 71 (3 O and 1 H)", "note": "Its form is of a sort that usually isn't the lowest at this charge.", "r²SCAN": 0.31, "LAK": 0.29, "HSE06": 0.28}, {"member": "cell 1, site 89, Zn 67 (4 O and 1 H)", "note": "Its form is of a sort that usually isn't the lowest at this charge.", "r²SCAN": 0.04, "LAK": -0.03, "HSE06": 0.01}, {"member": "cell 1, site 91, Zn 61 (3 O and 1 H)", "note": "Its form is of a sort that usually isn't the lowest at this charge.", "LAK": 0.06, "HSE06": 0.1}, {"member": "cell 1, site 94, Zn 42 (4 O and 1 H)", "note": "Its form leaves a lasting rearrangement of the film. Its form is of a sort that usually isn't the lowest at this charge.", "LAK": -0.3, "HSE06": -0.3}, {"member": "cell 2, site 113, Zn 44 (4 O and 1 H)", "note": "Its form is of a sort that usually isn't the lowest at this charge.", "r²SCAN": -0.09, "LAK": -0.1, "HSE06": -0.14}, {"member": "cell 2, site 122, Zn 28 (5 O and 1 H)", "note": "Its form leaves a lasting rearrangement of the film. Its form is of a sort that usually isn't the lowest at this charge.", "r²SCAN": -0.2, "LAK": -0.19, "HSE06": -0.27}, {"member": "cell 2, site 130, Zn 19 (3 O and 1 H)", "note": "Its form leaves a lasting rearrangement of the film. Its form is of a sort that usually isn't the lowest at this charge.", "r²SCAN": 0.29, "LAK": 0.29, "HSE06": 0.28}, {"member": "cell 2, site 141, Zn 56 (3 O and 1 H)", "note": "Its form leaves a lasting rearrangement of the film. Its form is of a sort that usually isn't the lowest at this charge.", "r²SCAN": 0.35, "LAK": 0.34, "HSE06": 0.32}, {"member": "cell 3, site 102, Zn 67 (4 O and 1 H)", "note": "Its form is of a sort that usually isn't the lowest at this charge.", "r²SCAN": 0.13, "LAK": 0.1, "HSE06": 0.13}, {"member": "cell 3, site 134, Zn 55 (3 O and 1 H)", "note": "Its form is of a sort that usually isn't the lowest at this charge.", "r²SCAN": 0.01, "LAK": -0.04, "HSE06": -0.01}, {"member": "cell 3, site 77, Zn 52 (3 O and 1 H)", "note": "Its form leaves a lasting rearrangement of the film. Its form is of a sort that usually isn't the lowest at this charge.", "r²SCAN": 0.09, "LAK": 0.01, "HSE06": 0.05}, {"member": "cell 4, site 100, Zn 18 (3 O and 1 H)", "note": "Its form is of a sort that usually isn't the lowest at this charge.", "r²SCAN": 0.28, "LAK": 0.27, "HSE06": 0.27}, {"member": "cell 4, site 120, Zn 22 (3 O and 1 H)", "note": "Its form is of a sort that usually isn't the lowest at this charge.", "r²SCAN": 0.32, "LAK": 0.31, "HSE06": 0.33}, {"member": "cell 4, site 144, Zn 60 (3 O and 1 H)", "note": "Its form is of a sort that usually isn't the lowest at this charge.", "r²SCAN": -0.06, "LAK": -0.09, "HSE06": -0.08}, {"member": "cell 4, site 77, Zn 71 (3 O and 1 H)", "note": "Its form leaves a lasting rearrangement of the film. Its form is of a sort that usually isn't the lowest at this charge.", "r²SCAN": 0.29, "LAK": 0.27, "HSE06": 0.28}, {"note": "Its form is of a sort that usually isn't the lowest at this charge.", "r²SCAN": -0.08, "LAK": -0.13, "HSE06": -0.09}, {"member": "cell 5, site 138, Zn 31 (4 O and 1 H)", "note": "Its form is shallow in r²SCAN, and may ionise in a larger cell. Its form is of a sort that usually isn't the lowest at this charge.", "r²SCAN": -0.73, "LAK": -0.81, "HSE06": -0.79}, {"member": "cell 5, site 72, Zn 50 (3 O and 1 H)", "note": "Its form leaves a lasting rearrangement of the film. Its form is of a sort that usually isn't the lowest at this charge.", "r²SCAN": 0.34, "LAK": 0.31, "HSE06": 0.39}, {"member": "cell 5, site 93, Zn 51 (3 O and 1 H)", "note": "Its form is of a sort that usually isn't the lowest at this charge.", "r²SCAN": 0.33, "LAK": 0.33, "HSE06": 0.32}, {"member": "cell 6, site 104, Zn 49 (3 O and 1 H)", "note": "Its form is of a sort that usually isn't the lowest at this charge.", "r²SCAN": -0.08, "LAK": -0.13, "HSE06": -0.12}, {"member": "cell 6, site 146, Zn 23 (3 O and 1 H)", "note": "Its form leaves a lasting rearrangement of the film. Its form is of a sort that usually isn't the lowest at this charge.", "r²SCAN": 0.14, "LAK": 0.13, "HSE06": 0.13}, {"member": "cell 6, site 74, Zn 51 (3 O and 1 H)", "note": "Its form leaves a lasting rearrangement of the film. Its form is of a sort that usually isn't the lowest at this charge.", "r²SCAN": 0.26, "LAK": 0.26, "HSE06": 0.24}, {"member": "cell 7, site 129, Zn 36 (3 O and 1 H)", "note": "Its form is of a sort that usually isn't the lowest at this charge.", "r²SCAN": -0.06, "LAK": -0.13, "HSE06": -0.12}, {"member": "cell 7, site 131, Zn 53 (3 O and 1 H)", "note": "Its form is of a sort that usually isn't the lowest at this charge.", "r²SCAN": 0.01, "LAK": -0.08, "HSE06": -0.01}, {"member": "cell 7, site 83, Zn 21 (3 O and 1 H)", "note": "Its form is of a sort that usually isn't the lowest at this charge. Its form relaxes to another structure in HSE06.", "r²SCAN": 0.36, "LAK": 0.28, "HSE06": 0.3}, {"member": "cell 7, site 93, Zn 25 (3 O and 1 H)", "note": "Its form is of a sort that usually isn't the lowest at this charge.", "LAK": 0.04, "HSE06": 0.09}]}, {"quantity": "the In 3d shift of a metal with a share of the trapped electrons at charge −1 (with two electrons trapped on metals), with the hole, in eV", "methods_and_checks": ["Plane-wave PAW DFT in VASP 6.6.1, with the potentials In_d, Ga_d_GW, Zn, O and H, at 450 eV, in a periodic amorphous cell of about 72 metal atoms, made self-consistent at the one k-point (¼, ¼, ¼). Each run begins with a rough one in PBEsol, which in a charged cell gives a BRMIX warning, as it starts from neutral atoms. Every run is a single point at a structure that r²SCAN relaxed in our DFT code, in a cell that a learned potential had quenched. A defect's structure is a minimum from a search about one site. It needn't be the lowest there, nor its charge the stable one. The cell has one defect for about 100 O, and a uniform background cancels any charge. Its O are matched to the perfect film's by the least movement, which also names any vacant site, and a distance from the defect is from the nearest of that site and its H. r²SCAN and LAK are meta-GGAs, and HSE06 is a screened hybrid. A shift is a core electron's binding energy, as XPS sees it, less its element's mean in the perfect cell. An initial-state shift has no hole, and is that of the depth of r²SCAN's 1s level, for the metals too. A shift with the hole comes from the cost in total energy of taking an electron from one atom's O 1s, In 3d, Ga 2p or Zn 2p shell and out of the cell, while the valence electrons relax, without spin, and the atoms and the other core electrons are held. That cost less the 1s level's depth is set against its mean over eight O, or two atoms of that metal, drawn at random from the perfect cell, and the difference is added to the initial-state shift. A defect's cell is aligned with the perfect one on the levels of the half of the atoms that lie furthest from the defect. The atoms described are any hydroxyl's O, the nearest metal to any H on metal and, where electrons are trapped, the nearby metal or pair of metals whose spheres gain most s electrons in r²SCAN. Beside an H, those must also match the metals that hold the electrons in our DFT code. If that leaves no O or no metal, the most changed one is added, which is that within 4 Å whose 1s level the defect moves most, up or down. In, Ga and Zn count as bonded to O within 2.65, 2.35 and 2.5 Å, and to H within 2.45, 2.2 and 2.25, and H to O within 1.3. An initial-state shift can have the wrong sign beside a defect: in our first 450 or so defects, r²SCAN's hole added 0.4 to 1.0 eV at a hydroxyl, and took 0.3 to 1.0 eV from a metal with trapped electrons, 0.2 ± 0.1 from a hydride's metal and 0.1 ± 0.2 from an O beside a vacancy. Beside a charged defect that was alone, with no free carriers, the shifts would be roughly 0.2 eV higher for each positive charge and lower for each negative one, which can be 100% of them, and that isn't added. The few drawn atoms leave the zero of the shifts with a hole unsure by about 0.04 eV, or 8% of a shift of 0.5 eV. In five defects' cells, a cutoff of 600 eV or four k-points moved r²SCAN's shifts by at most 0.01 eV, or 2% of their mean size. Between gases, such shifts were within about 5% of those of PySCF with all electrons, though each metal had only two or three gases. No larger cell was tried, and no second code has repeated a film. Against hydroxyls' measured O 1s shifts in eight crystalline hydroxides and oxyhydroxides, r²SCAN's were 14% (0.16 eV) off on average, mostly too small, which passes our bar of 25%. LAK's and HSE06's were 12% off. In amorphous InGaZnO₄, ZnGa₂O₄ and ZnAl₂O₄, seven separations of O 1s from a metal's line, less the same in that metal's own oxide, were 92% (0.23 eV) off in r²SCAN, which misses that bar, though the sources themselves scatter by 0.1 to 0.3 eV. The shifts of metal–metal bonds in GaSe and InSe had the right sign and were 33% too small, but are too few for a test. No shift at a vacancy or a hydride was checked."], "members": [{"member": "cell 1, site 91, In 4 (4 O)", "note": "Its form is shallow in r²SCAN, and may ionise in a larger cell. Its form leaves a lasting rearrangement of the film. Its form lies over another that a wider search found at its site. Its form is of a sort that in HSE06 is almost never as stable as charge +1, except in Ga-rich films with no In.", "r²SCAN": -0.23, "LAK": -0.28, "HSE06": -0.27}, {"member": "cell 1, site 91, In 5 (4 O)", "note": "Its form is shallow in r²SCAN, and may ionise in a larger cell. Its form leaves a lasting rearrangement of the film. Its form lies over another that a wider search found at its site. Its form is of a sort that in HSE06 is almost never as stable as charge +1, except in Ga-rich films with no In.", "r²SCAN": -0.39, "LAK": -0.46, "HSE06": -0.43}, {"member": "cell 1, site 91, from a search of the whole cell, In 14 (4 O)", "note": "Its form is shallow in r²SCAN, and may ionise in a larger cell. Its form leaves a lasting rearrangement of the film. Its form is of a sort that in HSE06 is almost never as stable as charge +1, except in Ga-rich films with no In.", "r²SCAN": -0.6, "LAK": -0.67, "HSE06": -0.74}, {"member": "cell 1, site 94, In 8 (4 O)", "note": "Its form leaves a lasting rearrangement of the film. Its form is of a sort that in HSE06 is almost never as stable as charge +1, except in Ga-rich films with no In.", "r²SCAN": -0.35, "LAK": -0.4, "HSE06": -0.42}, {"member": "cell 2, site 113, In 6 (5 O)", "note": "Its form is shallow in r²SCAN, and may ionise in a larger cell. Its form is of a sort that in HSE06 is almost never as stable as charge +1, except in Ga-rich films with no In.", "r²SCAN": -0.18, "LAK": -0.2, "HSE06": -0.23}, {"member": "cell 2, site 122, In 17 (4 O)", "note": "Its form is shallow in r²SCAN, and may ionise in a larger cell. Its form leaves a lasting rearrangement of the film. Its form is of a sort that in HSE06 is almost never as stable as charge +1, except in Ga-rich films with no In.", "r²SCAN": -0.66, "LAK": -0.69, "HSE06": -0.78}, {"member": "cell 2, site 130, In 16 (3 O)", "note": "Its form is shallow in r²SCAN, and may ionise in a larger cell. Its form leaves a lasting rearrangement of the film. Its form is of a sort that in HSE06 is almost never as stable as charge +1, except in Ga-rich films with no In.", "LAK": -0.6, "HSE06": -0.61}, {"member": "cell 2, site 141, In 16 (4 O)", "note": "Its form is shallow in r²SCAN, and may ionise in a larger cell. Its form is of a sort that in HSE06 is almost never as stable as charge +1, except in Ga-rich films with no In.", "r²SCAN": -0.81, "LAK": -0.9, "HSE06": -0.99}, {"member": "cell 3, site 102, In 13 (3 O)", "note": "Its form is shallow in r²SCAN, and may ionise in a larger cell. Its form is of a sort that in HSE06 is almost never as stable as charge +1, except in Ga-rich films with no In.", "r²SCAN": -0.67, "LAK": -0.75, "HSE06": -0.93}, {"member": "cell 3, site 128, In 6 (4 O)", "note": "Its form is shallow in r²SCAN, and may ionise in a larger cell. Its form leaves a lasting rearrangement of the film. Its form is of a sort that in HSE06 is almost never as stable as charge +1, except in Ga-rich films with no In.", "LAK": -0.27, "HSE06": -0.3}, {"member": "cell 3, site 134, In 1 (3 O)", "note": "Its form is shallow in r²SCAN, and may ionise in a larger cell. Its form is of a sort that in HSE06 is almost never as stable as charge +1, except in Ga-rich films with no In.", "r²SCAN": -0.48, "LAK": -0.52, "HSE06": -0.53}, {"member": "cell 3, site 77, In 15 (5 O)", "note": "Its form is shallow in r²SCAN, and may ionise in a larger cell. Its form is of a sort that in HSE06 is almost never as stable as charge +1, except in Ga-rich films with no In.", "r²SCAN": -0.47, "LAK": -0.52}, {"member": "cell 3, site 77, In 7 (4 O)", "note": "Its form is shallow in r²SCAN, and may ionise in a larger cell. Its form is of a sort that in HSE06 is almost never as stable as charge +1, except in Ga-rich films with no In.", "r²SCAN": -0.24, "LAK": -0.28, "HSE06": -0.32}, {"member": "cell 4, site 100, In 10 (3 O)", "note": "Its form is shallow in r²SCAN, and may ionise in a larger cell. Its form is of a sort that in HSE06 is almost never as stable as charge +1, except in Ga-rich films with no In.", "LAK": -0.6, "HSE06": -0.71}, {"member": "cell 4, site 77, In 7 (4 O)", "note": "Its form is shallow in r²SCAN, and may ionise in a larger cell. Its form leaves a lasting rearrangement of the film. Its form is of a sort that in HSE06 is almost never as stable as charge +1, except in Ga-rich films with no In.", "r²SCAN": -0.59, "HSE06": -0.68}, {"note": "Its form is shallow in r²SCAN, and may ionise in a larger cell. Its form is of a sort that in HSE06 is almost never as stable as charge +1, except in Ga-rich films with no In."}, {"member": "cell 5, site 138, In 1 (4 O)", "note": "Its form is shallow in r²SCAN, and may ionise in a larger cell. Its form is of a sort that in HSE06 is almost never as stable as charge +1, except in Ga-rich films with no In.", "r²SCAN": -0.43, "LAK": -0.46, "HSE06": -0.55}, {"member": "cell 5, site 138, In 10 (4 O)", "note": "Its form is shallow in r²SCAN, and may ionise in a larger cell. Its form is of a sort that in HSE06 is almost never as stable as charge +1, except in Ga-rich films with no In.", "r²SCAN": -0.64, "LAK": -0.68, "HSE06": -0.75}, {"member": "cell 5, site 72, In 3 (3 O)", "note": "Its form is shallow in r²SCAN, and may ionise in a larger cell. Its form leaves a lasting rearrangement of the film. Its form is of a sort that in HSE06 is almost never as stable as charge +1, except in Ga-rich films with no In.", "r²SCAN": -0.46, "LAK": -0.5, "HSE06": -0.52}, {"member": "cell 5, site 93, In 7 (4 O)", "note": "Its form is shallow in r²SCAN, and may ionise in a larger cell. Its form leaves a lasting rearrangement of the film. Its form lies over another that a wider search found at its site. Its form is of a sort that in HSE06 is almost never as stable as charge +1, except in Ga-rich films with no In.", "r²SCAN": -0.87, "LAK": -0.91, "HSE06": -1.12}, {"member": "cell 6, site 104, In 2 (3 O)", "note": "Its form is shallow in r²SCAN, and may ionise in a larger cell. Its form leaves a lasting rearrangement of the film. Its form is of a sort that in HSE06 is almost never as stable as charge +1, except in Ga-rich films with no In.", "LAK": -0.59, "HSE06": -0.73}, {"member": "cell 6, site 133, In 3 (4 O)", "note": "Its form is shallow in r²SCAN, and may ionise in a larger cell. Its form leaves a lasting rearrangement of the film. Its form is of a sort that in HSE06 is almost never as stable as charge +1, except in Ga-rich films with no In.", "r²SCAN": -0.35, "LAK": -0.35, "HSE06": -0.43}, {"member": "cell 6, site 74, In 10 (4 O)", "note": "Its form is shallow in r²SCAN, and may ionise in a larger cell. Its form leaves a lasting rearrangement of the film. Its form is of a sort that in HSE06 is almost never as stable as charge +1, except in Ga-rich films with no In.", "r²SCAN": -0.71, "LAK": -0.74, "HSE06": -0.88}, {"member": "cell 7, site 131, In 7 (4 O)", "note": "Its form is shallow in r²SCAN, and may ionise in a larger cell. Its form is of a sort that in HSE06 is almost never as stable as charge +1, except in Ga-rich films with no In.", "r²SCAN": -0.87, "LAK": -0.96, "HSE06": -1.14}, {"member": "cell 7, site 93, In 17 (5 O)", "note": "Its form is shallow in r²SCAN, and may ionise in a larger cell. Its form lies over another that a wider search found at its site. Its form is of a sort that in HSE06 is almost never as stable as charge +1, except in Ga-rich films with no In.", "r²SCAN": -0.46, "LAK": -0.49}]}, {"quantity": "the In 3d shift of the most changed metal within 4 Å at charge +1, with the hole, in eV", "methods_and_checks": ["Plane-wave PAW DFT in VASP 6.6.1, with the potentials In_d, Ga_d_GW, Zn, O and H, at 450 eV, in a periodic amorphous cell of about 72 metal atoms, made self-consistent at the one k-point (¼, ¼, ¼). Each run begins with a rough one in PBEsol, which in a charged cell gives a BRMIX warning, as it starts from neutral atoms. Every run is a single point at a structure that r²SCAN relaxed in our DFT code, in a cell that a learned potential had quenched. A defect's structure is a minimum from a search about one site. It needn't be the lowest there, nor its charge the stable one. The cell has one defect for about 100 O, and a uniform background cancels any charge. Its O are matched to the perfect film's by the least movement, which also names any vacant site, and a distance from the defect is from the nearest of that site and its H. r²SCAN and LAK are meta-GGAs, and HSE06 is a screened hybrid. A shift is a core electron's binding energy, as XPS sees it, less its element's mean in the perfect cell. An initial-state shift has no hole, and is that of the depth of r²SCAN's 1s level, for the metals too. A shift with the hole comes from the cost in total energy of taking an electron from one atom's O 1s, In 3d, Ga 2p or Zn 2p shell and out of the cell, while the valence electrons relax, without spin, and the atoms and the other core electrons are held. That cost less the 1s level's depth is set against its mean over eight O, or two atoms of that metal, drawn at random from the perfect cell, and the difference is added to the initial-state shift. A defect's cell is aligned with the perfect one on the levels of the half of the atoms that lie furthest from the defect. The atoms described are any hydroxyl's O, the nearest metal to any H on metal and, where electrons are trapped, the nearby metal or pair of metals whose spheres gain most s electrons in r²SCAN. Beside an H, those must also match the metals that hold the electrons in our DFT code. If that leaves no O or no metal, the most changed one is added, which is that within 4 Å whose 1s level the defect moves most, up or down. In, Ga and Zn count as bonded to O within 2.65, 2.35 and 2.5 Å, and to H within 2.45, 2.2 and 2.25, and H to O within 1.3. An initial-state shift can have the wrong sign beside a defect: in our first 450 or so defects, r²SCAN's hole added 0.4 to 1.0 eV at a hydroxyl, and took 0.3 to 1.0 eV from a metal with trapped electrons, 0.2 ± 0.1 from a hydride's metal and 0.1 ± 0.2 from an O beside a vacancy. Beside a charged defect that was alone, with no free carriers, the shifts would be roughly 0.2 eV higher for each positive charge and lower for each negative one, which can be 100% of them, and that isn't added. The few drawn atoms leave the zero of the shifts with a hole unsure by about 0.04 eV, or 8% of a shift of 0.5 eV. In five defects' cells, a cutoff of 600 eV or four k-points moved r²SCAN's shifts by at most 0.01 eV, or 2% of their mean size. Between gases, such shifts were within about 5% of those of PySCF with all electrons, though each metal had only two or three gases. No larger cell was tried, and no second code has repeated a film. Against hydroxyls' measured O 1s shifts in eight crystalline hydroxides and oxyhydroxides, r²SCAN's were 14% (0.16 eV) off on average, mostly too small, which passes our bar of 25%. LAK's and HSE06's were 12% off. In amorphous InGaZnO₄, ZnGa₂O₄ and ZnAl₂O₄, seven separations of O 1s from a metal's line, less the same in that metal's own oxide, were 92% (0.23 eV) off in r²SCAN, which misses that bar, though the sources themselves scatter by 0.1 to 0.3 eV. The shifts of metal–metal bonds in GaSe and InSe had the right sign and were 33% too small, but are too few for a test. No shift at a vacancy or a hydride was checked."], "members": [{"member": "cell 1, site 94, from a later search, In 4 (5 O)", "note": "Its form leaves a lasting rearrangement of the film.", "r²SCAN": 0.32, "LAK": 0.32, "HSE06": 0.36}, {"member": "cell 5, site 138, In 8 (6 O)", "r²SCAN": -0.23, "LAK": -0.23, "HSE06": -0.26}, {"member": "cell 5, site 93, In 12 (6 O)", "r²SCAN": 0.36, "LAK": 0.39, "HSE06": 0.38}, {"member": "cell 6, site 133, In 16 (5 O)", "note": "Its form leaves a lasting rearrangement of the film.", "r²SCAN": 0.03, "LAK": 0.03, "HSE06": 0.03}, {"member": "cell 7, site 131, In 11 (6 O)", "note": "Its form lies over another that a wider search found at its site.", "r²SCAN": 0.4, "LAK": 0.43, "HSE06": 0.39}, {"member": "cell 7, site 83, In 0 (5 O)", "r²SCAN": 0.24, "LAK": 0.21, "HSE06": 0.26}], "agreement": {"margin": 0.05, "all methods": {"on_each_member's_sign": {"agree": 5, "disagree": 0, "too_close_to_tell": 1}, "on_each_pair's_order": {"agree": 12, "disagree": 0, "too_close_to_tell": 3}}, "LAK against r²SCAN": {"on_each_member's_sign": {"agree": 5, "disagree": 0, "too_close_to_tell": 1}, "on_each_pair's_order": {"agree": 13, "disagree": 0, "too_close_to_tell": 2}, "mean_difference": 0.005, "mean_absolute_difference_as_percent_of_the_mean_size": 5.7, "mean_absolute_difference_in_changes_between_members_as_percent_of_their_mean_size": 9.2}, "HSE06 against r²SCAN": {"on_each_member's_sign": {"agree": 5, "disagree": 0, "too_close_to_tell": 1}, "on_each_pair's_order": {"agree": 12, "disagree": 0, "too_close_to_tell": 3}, "mean_difference": 0.00667, "mean_absolute_difference_as_percent_of_the_mean_size": 7.6, "mean_absolute_difference_in_changes_between_members_as_percent_of_their_mean_size": 10.9}}}, {"quantity": "the In 3d shift of the nearest metal to an H on metal at charge −1, with the hole, in eV", "methods_and_checks": ["Plane-wave PAW DFT in VASP 6.6.1, with the potentials In_d, Ga_d_GW, Zn, O and H, at 450 eV, in a periodic amorphous cell of about 72 metal atoms, made self-consistent at the one k-point (¼, ¼, ¼). Each run begins with a rough one in PBEsol, which in a charged cell gives a BRMIX warning, as it starts from neutral atoms. Every run is a single point at a structure that r²SCAN relaxed in our DFT code, in a cell that a learned potential had quenched. A defect's structure is a minimum from a search about one site. It needn't be the lowest there, nor its charge the stable one. The cell has one defect for about 100 O, and a uniform background cancels any charge. Its O are matched to the perfect film's by the least movement, which also names any vacant site, and a distance from the defect is from the nearest of that site and its H. r²SCAN and LAK are meta-GGAs, and HSE06 is a screened hybrid. A shift is a core electron's binding energy, as XPS sees it, less its element's mean in the perfect cell. An initial-state shift has no hole, and is that of the depth of r²SCAN's 1s level, for the metals too. A shift with the hole comes from the cost in total energy of taking an electron from one atom's O 1s, In 3d, Ga 2p or Zn 2p shell and out of the cell, while the valence electrons relax, without spin, and the atoms and the other core electrons are held. That cost less the 1s level's depth is set against its mean over eight O, or two atoms of that metal, drawn at random from the perfect cell, and the difference is added to the initial-state shift. A defect's cell is aligned with the perfect one on the levels of the half of the atoms that lie furthest from the defect. The atoms described are any hydroxyl's O, the nearest metal to any H on metal and, where electrons are trapped, the nearby metal or pair of metals whose spheres gain most s electrons in r²SCAN. Beside an H, those must also match the metals that hold the electrons in our DFT code. If that leaves no O or no metal, the most changed one is added, which is that within 4 Å whose 1s level the defect moves most, up or down. In, Ga and Zn count as bonded to O within 2.65, 2.35 and 2.5 Å, and to H within 2.45, 2.2 and 2.25, and H to O within 1.3. An initial-state shift can have the wrong sign beside a defect: in our first 450 or so defects, r²SCAN's hole added 0.4 to 1.0 eV at a hydroxyl, and took 0.3 to 1.0 eV from a metal with trapped electrons, 0.2 ± 0.1 from a hydride's metal and 0.1 ± 0.2 from an O beside a vacancy. Beside a charged defect that was alone, with no free carriers, the shifts would be roughly 0.2 eV higher for each positive charge and lower for each negative one, which can be 100% of them, and that isn't added. The few drawn atoms leave the zero of the shifts with a hole unsure by about 0.04 eV, or 8% of a shift of 0.5 eV. In five defects' cells, a cutoff of 600 eV or four k-points moved r²SCAN's shifts by at most 0.01 eV, or 2% of their mean size. Between gases, such shifts were within about 5% of those of PySCF with all electrons, though each metal had only two or three gases. No larger cell was tried, and no second code has repeated a film. Against hydroxyls' measured O 1s shifts in eight crystalline hydroxides and oxyhydroxides, r²SCAN's were 14% (0.16 eV) off on average, mostly too small, which passes our bar of 25%. LAK's and HSE06's were 12% off. In amorphous InGaZnO₄, ZnGa₂O₄ and ZnAl₂O₄, seven separations of O 1s from a metal's line, less the same in that metal's own oxide, were 92% (0.23 eV) off in r²SCAN, which misses that bar, though the sources themselves scatter by 0.1 to 0.3 eV. The shifts of metal–metal bonds in GaSe and InSe had the right sign and were 33% too small, but are too few for a test. No shift at a vacancy or a hydride was checked."], "members": [{"member": "cell 3, site 128, In 5 (5 O and 1 H)", "note": "Its form is of a sort that usually isn't the lowest at this charge.", "r²SCAN": -0.37, "LAK": -0.39, "HSE06": -0.41}, {"member": "cell 6, site 133, In 3 (4 O and 1 H)", "note": "Its form is of a sort that usually isn't the lowest at this charge.", "r²SCAN": -0.28, "LAK": -0.31, "HSE06": -0.31}], "agreement": {"margin": 0.05, "all methods": {"on_each_member's_sign": {"agree": 2, "disagree": 0}, "on_each_pair's_order": {"agree": 1, "disagree": 0}}, "LAK against r²SCAN": {"on_each_member's_sign": {"agree": 2, "disagree": 0}, "on_each_pair's_order": {"agree": 1, "disagree": 0}, "mean_difference": -0.025, "mean_absolute_difference_as_percent_of_the_mean_size": 7.7, "mean_absolute_difference_in_changes_between_members_as_percent_of_their_mean_size": 11.1}, "HSE06 against r²SCAN": {"on_each_member's_sign": {"agree": 2, "disagree": 0}, "on_each_pair's_order": {"agree": 1, "disagree": 0}, "mean_difference": -0.035, "mean_absolute_difference_as_percent_of_the_mean_size": 10.8, "mean_absolute_difference_in_changes_between_members_as_percent_of_their_mean_size": 11.1}}}]}